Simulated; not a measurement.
{"series": "Added O atoms in amorphous In–Ga–Zn oxide (In:Ga:Zn = 3:2:1)", "what_changes": "the site", "about": "These values are gathered from the members' own records, and the series may have further members that aren't given here. A pair of members is compared in the methods that have both. The methods disagree on it if two put it in opposite orders, each by more than any stated margin, and it's otherwise too close to tell if one is within that margin. Signs are counted likewise. A percentage is null where the mean size is within the margin. Agreement between methods doesn't show that they're right.", "quantities": [{"quantity": "the barrier of the lowest hop found at charge −2 (the spare oxide ion moves on), in eV"}, {"quantity": "the barrier of the lowest hop found at charge 0 (the O–O bond passes to another pair of O), in eV"}, {"quantity": "the level (0/−2) from the conduction edge, in eV", "methods_and_checks": ["Plane-wave PAW DFT in our DFT code, in periodic amorphous cells of about 72 metal atoms that a learned potential quenched and r²SCAN relaxed. r²SCAN found the structures, and the hybrids are single points there. DD-PBE0 has 1/ε∞ of exact exchange, and HISS is a double range-separated hybrid. Each site is an O that was chosen at random, apart from its cell's others. \"HSE06, relaxed\" is no single point, but has each structure converged again in HSE06. At each charge DFT relaxed starting structures about the site. Where a first round of those gave a form of the wanted sort, with an even number of electrons, a learned potential proposed more. The lowest form of that sort was taken, which needn't be the lowest in the cell. Where hops were searched, it then settled, step by step, into any lower minimum that it reaches with its charge kept, either over less than 0.2 eV or, if that minimum is no hop away, by a way no higher than its lowest hop. The film wasn't annealed about it. At −2 the added O is an oxide ion like the rest, and is taken to be the one that is left over when all O are matched to the perfect film's sites by the least movement. At 0 two O are bonded, as a peroxide. The first starts lay within about 3.5 Å of the chosen O, and were followed wherever they relaxed to. The charge −1, which has one hole within 4.2 Å of the added O, was searched from their forms. A single hole counts as trapped if two atoms have at least 0.45 of its spin in r²SCAN, by Hirshfeld's moments. r²SCAN tends to spread a hole, and to distort the film too little about it. It may find none where a hybrid would, and the hybrids' single points may bind one too weakly. That, or a missed form, would make the correlation energy U too low. So a hole was also relaxed in HSE06 directly, with the metals pushed back from one O near the defect, and the spin set there. It began from r²SCAN's lowest minimum, or from the form with no hole, and r²SCAN's starts may include its result. In \"HSE06, relaxed\", levels and comparisons between sites take the lower of the two forms, unless that hole went over 4.2 Å away. Where it's over 0.1 eV the lower, those comparisons leave out the other methods' values that involve this charge, as a film's means always do. They leave out those values in every method where HSE06's hole didn't stay at the defect, and r²SCAN's lies over 0.2 eV above one that spread or went elsewhere. A formation energy has the Fermi level at the same method's conduction edge, counts O from ½O₂ at rest, and has Kumagai and Oba's correction for a charge's images. A level (q/q′) is the Fermi level at which those charges' lowest forms tie. Unless they say otherwise, levels are counted from the same method's conduction edge in the perfect cell, with its atoms at rest, so a positive one is in the band. The valence edge is that cell's highest filled level, and a level under it means that the holes would rather be in the band. Two charges' forms may lie at different places, and what is calculated from both then includes the energy of that move. A site that has no such form, as one that traps nothing, has no value. At 30 sites of ten such defects in three compositions, r²SCAN's search was repeated with up to twice the starts and other random shakes. Of their 55 forms, 51 kept their energy within 0.05 eV. The other four differed by 0.3 to 0.5 eV (20 to 35% of r²SCAN's mean gap), two each way, so a search can miss a lower form. In cells four times as large, relaxed again in r²SCAN at the lower cutoff and with no new search, 55 formation energies moved by 0.13 eV, and 39 levels by 0.12 (root mean squares; both about 9% of that gap). Those of charged added O, of two holes and of two trapped electrons moved by up to 0.5. At the same structures, 16 r²SCAN levels differed in VASP by 0.04 eV, and 47 formation energies by 0.08 (root mean squares; 3 and 6% of that gap). From each method's conduction edge, 27 two-electron levels of added O, and of N, F or Cl in an O's place, lay on average 0.60 eV higher in r²SCAN than in the RPA with G₀W₀'s edge, and 0.42 higher in HSE06 (20 and 14% of G₀W₀'s gap). DD-PBE0's and HISS's differed from the RPA's by 2 and 4% of it (root mean squares). No energy or level of this defect in an amorphous film was compared with a measurement, so those and their trends with composition are unchecked. We found no sound measured energy of a peroxide of In, Ga or Zn. In crystals, the enthalpies of making Li₂O₂, SrO₂ and BaO₂ from their metals' oxides and O₂ were compared with measured ones, at 298 K and with r²SCAN's harmonic modes. HSE06's were too high by 0.29 eV for each added O (a root mean square; 49% of their size), which misses our bar of 0.2 eV, DD-PBE0's by 49%, HISS's by 41% and r²SCAN's by 27%. HSE06's changes between metals were off by 17% of the measured changes, within our bar of 50%. HSE06's gap of amorphous InGaZnO₄ is 21% under measured ones, and DD-PBE0's and HISS's are 8 to 9% over."], "members": [{"member": "cell 1, site 157", "r²SCAN": -0.68, "HSE06": -0.81, "DD-PBE0": -1.18, "HISS": -1.23, "HSE06, relaxed": -0.85}, {"member": "cell 1, site 159", "note": "Its charges' forms lie 6.7 Å apart.", "r²SCAN": -0.46, "HSE06": -0.6, "DD-PBE0": -0.98, "HISS": -1.04, "HSE06, relaxed": -0.65}, {"member": "cell 2, site 109", "note": "Its charges' forms lie 6.8 Å apart.", "r²SCAN": -0.77, "HSE06": -0.83, "DD-PBE0": -1.19, "HISS": -1.13, "HSE06, relaxed": -0.85}, {"member": "cell 2, site 82", "note": "Its charges' forms lie 3.2 Å apart.", "r²SCAN": -0.55, "HSE06": -0.73, "DD-PBE0": -1.11, "HISS": -1.21, "HSE06, relaxed": -0.76}, {"member": "cell 3, site 118", "note": "Its charges' forms lie 3.9 Å apart. A form of it settled lower while its hops were searched.", "r²SCAN": -0.68, "HSE06": -0.84, "DD-PBE0": -1.21, "HISS": -1.29, "HSE06, relaxed": -0.88}, {"member": "cell 3, site 141", "note": "Its charges' forms lie 6.9 Å apart. A form of it settled lower while its hops were searched.", "r²SCAN": -0.99, "HSE06": -1.08, "DD-PBE0": -1.44, "HISS": -1.47, "HSE06, relaxed": -1.11}, {"member": "cell 4, site 122", "note": "Its charges' forms lie 6.7 Å apart. A form of it settled lower while its hops were searched.", "r²SCAN": -1.05, "HSE06": -1.34, "DD-PBE0": -1.72, "HISS": -1.89, "HSE06, relaxed": -1.4}, {"member": "cell 4, site 167", "note": "Its charges' forms lie 7.8 Å apart.", "r²SCAN": -0.45, "HSE06": -0.68, "DD-PBE0": -1.07, "HISS": -1.25, "HSE06, relaxed": -0.73}, {"member": "cell 5, site 109", "note": "Its charges' forms lie 5.0 Å apart.", "r²SCAN": -0.76, "HSE06": -0.87, "DD-PBE0": -1.24, "HISS": -1.28, "HSE06, relaxed": -0.91}, {"member": "cell 5, site 73", "note": "Its charges' forms lie 7.6 Å apart. A form of it settled lower while its hops were searched.", "r²SCAN": -0.89, "HSE06": -1.04, "DD-PBE0": -1.41, "HISS": -1.48, "HSE06, relaxed": -1.07}, {"member": "cell 6, site 108", "note": "Its charges' forms lie 7.2 Å apart. A form of it settled lower while its hops were searched.", "r²SCAN": -0.77, "HSE06": -0.86, "DD-PBE0": -1.23, "HISS": -1.23, "HSE06, relaxed": -0.9}, {"member": "cell 6, site 150", "note": "Its charges' forms lie 5.8 Å apart.", "r²SCAN": -0.93, "HSE06": -1.06, "DD-PBE0": -1.43, "HISS": -1.5, "HSE06, relaxed": -1.1}, {"member": "cell 7, site 76", "note": "Its charges' forms lie 3.8 Å apart.", "r²SCAN": -0.46, "HSE06": -0.6, "DD-PBE0": -0.97, "HISS": -1.04, "HSE06, relaxed": -0.63}, {"member": "cell 7, site 80", "note": "Its charges' forms lie 2.1 Å apart.", "r²SCAN": -0.44, "HSE06": -0.57, "DD-PBE0": -0.94, "HISS": -1.02, "HSE06, relaxed": -0.6}, {"member": "cell 8, site 107", "r²SCAN": -0.74, "HSE06": -0.86, "DD-PBE0": -1.23, "HISS": -1.25, "HSE06, relaxed": -0.88}, {"member": "cell 8, site 126", "note": "Its defect led to a lower form of the cell. Its charges' forms lie 8.4 Å apart.", "r²SCAN": -0.77, "HSE06": -0.9, "DD-PBE0": -1.27, "HISS": -1.34, "HSE06, relaxed": -0.93}], "agreement": {"margin": 0.05, "all methods": {"on_each_member's_sign": {"agree": 16, "disagree": 0}, "on_each_pair's_order": {"agree": 80, "disagree": 5, "too_close_to_tell": 35}}, "HSE06 against r²SCAN": {"on_each_member's_sign": {"agree": 16, "disagree": 0}, "on_each_pair's_order": {"agree": 92, "disagree": 0, "too_close_to_tell": 28}, "mean_difference": -0.142, "mean_absolute_difference_as_percent_of_the_mean_size": 20.0, "mean_absolute_difference_in_changes_between_members_as_percent_of_their_mean_size": 25.5}, "DD-PBE0 against r²SCAN": {"on_each_member's_sign": {"agree": 16, "disagree": 0}, "on_each_pair's_order": {"agree": 92, "disagree": 0, "too_close_to_tell": 28}, "mean_difference": -0.514, "mean_absolute_difference_as_percent_of_the_mean_size": 72.3, "mean_absolute_difference_in_changes_between_members_as_percent_of_their_mean_size": 28.6}, "HISS against r²SCAN": {"on_each_member's_sign": {"agree": 16, "disagree": 0}, "on_each_pair's_order": {"agree": 80, "disagree": 5, "too_close_to_tell": 35}, "mean_difference": -0.579, "mean_absolute_difference_as_percent_of_the_mean_size": 81.3, "mean_absolute_difference_in_changes_between_members_as_percent_of_their_mean_size": 55.2}, "HSE06, relaxed against r²SCAN": {"on_each_member's_sign": {"agree": 16, "disagree": 0}, "on_each_pair's_order": {"agree": 91, "disagree": 0, "too_close_to_tell": 29}, "mean_difference": -0.179, "mean_absolute_difference_as_percent_of_the_mean_size": 25.1, "mean_absolute_difference_in_changes_between_members_as_percent_of_their_mean_size": 29.0}}}, {"quantity": "the level (0/−1) from the conduction edge, in eV", "methods_and_checks": ["Plane-wave PAW DFT in our DFT code, in periodic amorphous cells of about 72 metal atoms that a learned potential quenched and r²SCAN relaxed. r²SCAN found the structures, and the hybrids are single points there. DD-PBE0 has 1/ε∞ of exact exchange, and HISS is a double range-separated hybrid. Each site is an O that was chosen at random, apart from its cell's others. \"HSE06, relaxed\" is no single point, but has each structure converged again in HSE06. At each charge DFT relaxed starting structures about the site. Where a first round of those gave a form of the wanted sort, with an even number of electrons, a learned potential proposed more. The lowest form of that sort was taken, which needn't be the lowest in the cell. Where hops were searched, it then settled, step by step, into any lower minimum that it reaches with its charge kept, either over less than 0.2 eV or, if that minimum is no hop away, by a way no higher than its lowest hop. The film wasn't annealed about it. At −2 the added O is an oxide ion like the rest, and is taken to be the one that is left over when all O are matched to the perfect film's sites by the least movement. At 0 two O are bonded, as a peroxide. The first starts lay within about 3.5 Å of the chosen O, and were followed wherever they relaxed to. The charge −1, which has one hole within 4.2 Å of the added O, was searched from their forms. A single hole counts as trapped if two atoms have at least 0.45 of its spin in r²SCAN, by Hirshfeld's moments. r²SCAN tends to spread a hole, and to distort the film too little about it. It may find none where a hybrid would, and the hybrids' single points may bind one too weakly. That, or a missed form, would make the correlation energy U too low. So a hole was also relaxed in HSE06 directly, with the metals pushed back from one O near the defect, and the spin set there. It began from r²SCAN's lowest minimum, or from the form with no hole, and r²SCAN's starts may include its result. In \"HSE06, relaxed\", levels and comparisons between sites take the lower of the two forms, unless that hole went over 4.2 Å away. Where it's over 0.1 eV the lower, those comparisons leave out the other methods' values that involve this charge, as a film's means always do. They leave out those values in every method where HSE06's hole didn't stay at the defect, and r²SCAN's lies over 0.2 eV above one that spread or went elsewhere. A formation energy has the Fermi level at the same method's conduction edge, counts O from ½O₂ at rest, and has Kumagai and Oba's correction for a charge's images. A level (q/q′) is the Fermi level at which those charges' lowest forms tie. Unless they say otherwise, levels are counted from the same method's conduction edge in the perfect cell, with its atoms at rest, so a positive one is in the band. The valence edge is that cell's highest filled level, and a level under it means that the holes would rather be in the band. Two charges' forms may lie at different places, and what is calculated from both then includes the energy of that move. A site that has no such form, as one that traps nothing, has no value. At 30 sites of ten such defects in three compositions, r²SCAN's search was repeated with up to twice the starts and other random shakes. Of their 55 forms, 51 kept their energy within 0.05 eV. The other four differed by 0.3 to 0.5 eV (20 to 35% of r²SCAN's mean gap), two each way, so a search can miss a lower form. In cells four times as large, relaxed again in r²SCAN at the lower cutoff and with no new search, 55 formation energies moved by 0.13 eV, and 39 levels by 0.12 (root mean squares; both about 9% of that gap). Those of charged added O, of two holes and of two trapped electrons moved by up to 0.5. At the same structures, 16 r²SCAN levels differed in VASP by 0.04 eV, and 47 formation energies by 0.08 (root mean squares; 3 and 6% of that gap). From each method's conduction edge, 27 two-electron levels of added O, and of N, F or Cl in an O's place, lay on average 0.60 eV higher in r²SCAN than in the RPA with G₀W₀'s edge, and 0.42 higher in HSE06 (20 and 14% of G₀W₀'s gap). DD-PBE0's and HISS's differed from the RPA's by 2 and 4% of it (root mean squares). No energy or level of this defect in an amorphous film was compared with a measurement, so those and their trends with composition are unchecked. We found no sound measured energy of a peroxide of In, Ga or Zn. In crystals, the enthalpies of making Li₂O₂, SrO₂ and BaO₂ from their metals' oxides and O₂ were compared with measured ones, at 298 K and with r²SCAN's harmonic modes. HSE06's were too high by 0.29 eV for each added O (a root mean square; 49% of their size), which misses our bar of 0.2 eV, DD-PBE0's by 49%, HISS's by 41% and r²SCAN's by 27%. HSE06's changes between metals were off by 17% of the measured changes, within our bar of 50%. HSE06's gap of amorphous InGaZnO₄ is 21% under measured ones, and DD-PBE0's and HISS's are 8 to 9% over."], "members": [{"member": "cell 1, site 157", "r²SCAN": -0.5, "HSE06": -0.45, "DD-PBE0": -0.83, "HISS": -0.9, "HSE06, relaxed": -0.48}, {"member": "cell 1, site 159", "note": "Its charges' forms lie 6.7 Å apart.", "r²SCAN": 0.02, "HSE06": 0.19, "DD-PBE0": -0.17, "HISS": -0.14, "HSE06, relaxed": 0.09}, {"member": "cell 2, site 109", "note": "Its charges' forms lie 6.8 Å apart.", "r²SCAN": -0.5, "HSE06": -0.39, "DD-PBE0": -0.75, "HISS": -0.64, "HSE06, relaxed": -0.42}, {"member": "cell 2, site 82", "note": "Its charges' forms lie 3.1 Å apart.", "r²SCAN": -0.22, "HSE06": -0.18, "DD-PBE0": -0.54, "HISS": -0.57, "HSE06, relaxed": -0.21}, {"member": "cell 3, site 118", "note": "Its charges' forms lie 3.9 Å apart. A form of it settled lower while its hops were searched.", "HSE06, relaxed": -0.18}, {"member": "cell 3, site 141", "note": "Its charges' forms lie 6.9 Å apart.", "r²SCAN": -0.95, "HSE06": -0.57, "DD-PBE0": -0.9, "HISS": -0.8, "HSE06, relaxed": -0.75}, {"member": "cell 4, site 122", "note": "Its charges' forms lie 6.4 Å apart. A form of it settled lower while its hops were searched.", "r²SCAN": -0.77, "HSE06": -1.03, "DD-PBE0": -1.44, "HISS": -1.78, "HSE06, relaxed": -1.07}, {"member": "cell 4, site 167", "note": "Its charges' forms lie 7.8 Å apart.", "r²SCAN": -0.32, "HSE06": -0.15, "DD-PBE0": -0.5, "HISS": -0.6, "HSE06, relaxed": -0.54}, {"member": "cell 5, site 109", "note": "Its charges' forms lie 4.7 Å apart.", "r²SCAN": -0.52, "HSE06": -0.36, "DD-PBE0": -0.7, "HISS": -0.56, "HSE06, relaxed": -0.4}, {"member": "cell 5, site 73", "note": "Its charges' forms lie 7.6 Å apart.", "r²SCAN": -0.79, "HSE06": -0.69, "DD-PBE0": -1.04, "HISS": -0.97, "HSE06, relaxed": -0.72}, {"member": "cell 6, site 108", "note": "Its charges' forms lie 7.2 Å apart.", "r²SCAN": -0.67, "HSE06": -0.2, "DD-PBE0": -0.51, "HISS": -0.28, "HSE06, relaxed": -0.32}, {"member": "cell 6, site 150", "note": "Its charges' forms lie 2.2 Å apart.", "r²SCAN": -0.96, "HSE06": -0.99, "DD-PBE0": -1.37, "HISS": -1.47, "HSE06, relaxed": -1.03}, {"member": "cell 7, site 76", "note": "Its charges' forms lie 2.8 Å apart.", "r²SCAN": -0.3, "HSE06": -0.23, "DD-PBE0": -0.59, "HISS": -0.58, "HSE06, relaxed": -0.27}, {"member": "cell 7, site 80", "r²SCAN": -0.28, "HSE06": -0.17, "DD-PBE0": -0.54, "HISS": -0.54, "HSE06, relaxed": -0.2}, {"member": "cell 8, site 107", "r²SCAN": -0.75, "HSE06": -0.69, "DD-PBE0": -1.07, "HISS": -1.15, "HSE06, relaxed": -0.71}, {"member": "cell 8, site 126", "note": "Its defect led to a lower form of the cell. Its charges' forms lie 8.3 Å apart.", "r²SCAN": -0.62, "HSE06": -0.49, "DD-PBE0": -0.85, "HISS": -0.81, "HSE06, relaxed": -0.52}], "agreement": {"margin": 0.05, "all methods": {"on_each_member's_sign": {"agree": 14, "disagree": 1}, "on_each_pair's_order": {"agree": 70, "disagree": 17, "too_close_to_tell": 18}}, "r²SCAN against HSE06, relaxed": {"on_each_member's_sign": {"agree": 14, "disagree": 0, "too_close_to_tell": 1}, "on_each_pair's_order": {"agree": 79, "disagree": 8, "too_close_to_tell": 18}, "mean_difference": -0.0387, "mean_absolute_difference_as_percent_of_the_mean_size": 22.8, "mean_absolute_difference_in_changes_between_members_as_percent_of_their_mean_size": 45.4}, "HSE06 against HSE06, relaxed": {"on_each_member's_sign": {"agree": 15, "disagree": 0}, "on_each_pair's_order": {"agree": 86, "disagree": 4, "too_close_to_tell": 15}, "mean_difference": 0.0767, "mean_absolute_difference_as_percent_of_the_mean_size": 14.9, "mean_absolute_difference_in_changes_between_members_as_percent_of_their_mean_size": 22.3}, "DD-PBE0 against HSE06, relaxed": {"on_each_member's_sign": {"agree": 14, "disagree": 1}, "on_each_pair's_order": {"agree": 84, "disagree": 4, "too_close_to_tell": 17}, "mean_difference": -0.283, "mean_absolute_difference_as_percent_of_the_mean_size": 56.0, "mean_absolute_difference_in_changes_between_members_as_percent_of_their_mean_size": 28.2}, "HISS against HSE06, relaxed": {"on_each_member's_sign": {"agree": 14, "disagree": 1}, "on_each_pair's_order": {"agree": 82, "disagree": 4, "too_close_to_tell": 19}, "mean_difference": -0.283, "mean_absolute_difference_as_percent_of_the_mean_size": 55.9, "mean_absolute_difference_in_changes_between_members_as_percent_of_their_mean_size": 58.6}}}, {"quantity": "the level (−1/−2) from the conduction edge, in eV", "methods_and_checks": ["Plane-wave PAW DFT in our DFT code, in periodic amorphous cells of about 72 metal atoms that a learned potential quenched and r²SCAN relaxed. r²SCAN found the structures, and the hybrids are single points there. DD-PBE0 has 1/ε∞ of exact exchange, and HISS is a double range-separated hybrid. Each site is an O that was chosen at random, apart from its cell's others. \"HSE06, relaxed\" is no single point, but has each structure converged again in HSE06. At each charge DFT relaxed starting structures about the site. Where a first round of those gave a form of the wanted sort, with an even number of electrons, a learned potential proposed more. The lowest form of that sort was taken, which needn't be the lowest in the cell. Where hops were searched, it then settled, step by step, into any lower minimum that it reaches with its charge kept, either over less than 0.2 eV or, if that minimum is no hop away, by a way no higher than its lowest hop. The film wasn't annealed about it. At −2 the added O is an oxide ion like the rest, and is taken to be the one that is left over when all O are matched to the perfect film's sites by the least movement. At 0 two O are bonded, as a peroxide. The first starts lay within about 3.5 Å of the chosen O, and were followed wherever they relaxed to. The charge −1, which has one hole within 4.2 Å of the added O, was searched from their forms. A single hole counts as trapped if two atoms have at least 0.45 of its spin in r²SCAN, by Hirshfeld's moments. r²SCAN tends to spread a hole, and to distort the film too little about it. It may find none where a hybrid would, and the hybrids' single points may bind one too weakly. That, or a missed form, would make the correlation energy U too low. So a hole was also relaxed in HSE06 directly, with the metals pushed back from one O near the defect, and the spin set there. It began from r²SCAN's lowest minimum, or from the form with no hole, and r²SCAN's starts may include its result. In \"HSE06, relaxed\", levels and comparisons between sites take the lower of the two forms, unless that hole went over 4.2 Å away. Where it's over 0.1 eV the lower, those comparisons leave out the other methods' values that involve this charge, as a film's means always do. They leave out those values in every method where HSE06's hole didn't stay at the defect, and r²SCAN's lies over 0.2 eV above one that spread or went elsewhere. A formation energy has the Fermi level at the same method's conduction edge, counts O from ½O₂ at rest, and has Kumagai and Oba's correction for a charge's images. A level (q/q′) is the Fermi level at which those charges' lowest forms tie. Unless they say otherwise, levels are counted from the same method's conduction edge in the perfect cell, with its atoms at rest, so a positive one is in the band. The valence edge is that cell's highest filled level, and a level under it means that the holes would rather be in the band. Two charges' forms may lie at different places, and what is calculated from both then includes the energy of that move. A site that has no such form, as one that traps nothing, has no value. At 30 sites of ten such defects in three compositions, r²SCAN's search was repeated with up to twice the starts and other random shakes. Of their 55 forms, 51 kept their energy within 0.05 eV. The other four differed by 0.3 to 0.5 eV (20 to 35% of r²SCAN's mean gap), two each way, so a search can miss a lower form. In cells four times as large, relaxed again in r²SCAN at the lower cutoff and with no new search, 55 formation energies moved by 0.13 eV, and 39 levels by 0.12 (root mean squares; both about 9% of that gap). Those of charged added O, of two holes and of two trapped electrons moved by up to 0.5. At the same structures, 16 r²SCAN levels differed in VASP by 0.04 eV, and 47 formation energies by 0.08 (root mean squares; 3 and 6% of that gap). From each method's conduction edge, 27 two-electron levels of added O, and of N, F or Cl in an O's place, lay on average 0.60 eV higher in r²SCAN than in the RPA with G₀W₀'s edge, and 0.42 higher in HSE06 (20 and 14% of G₀W₀'s gap). DD-PBE0's and HISS's differed from the RPA's by 2 and 4% of it (root mean squares). No energy or level of this defect in an amorphous film was compared with a measurement, so those and their trends with composition are unchecked. We found no sound measured energy of a peroxide of In, Ga or Zn. In crystals, the enthalpies of making Li₂O₂, SrO₂ and BaO₂ from their metals' oxides and O₂ were compared with measured ones, at 298 K and with r²SCAN's harmonic modes. HSE06's were too high by 0.29 eV for each added O (a root mean square; 49% of their size), which misses our bar of 0.2 eV, DD-PBE0's by 49%, HISS's by 41% and r²SCAN's by 27%. HSE06's changes between metals were off by 17% of the measured changes, within our bar of 50%. HSE06's gap of amorphous InGaZnO₄ is 21% under measured ones, and DD-PBE0's and HISS's are 8 to 9% over."], "members": [{"member": "cell 1, site 157", "r²SCAN": -0.85, "HSE06": -1.17, "DD-PBE0": -1.54, "HISS": -1.56, "HSE06, relaxed": -1.22}, {"member": "cell 1, site 159", "r²SCAN": -0.94, "HSE06": -1.39, "DD-PBE0": -1.78, "HISS": -1.95, "HSE06, relaxed": -1.38}, {"member": "cell 2, site 109", "r²SCAN": -1.04, "HSE06": -1.27, "DD-PBE0": -1.63, "HISS": -1.62, "HSE06, relaxed": -1.29}, {"member": "cell 2, site 82", "r²SCAN": -0.88, "HSE06": -1.29, "DD-PBE0": -1.68, "HISS": -1.85, "HSE06, relaxed": -1.31}, {"member": "cell 3, site 118", "note": "A form of it settled lower while its hops were searched.", "HSE06, relaxed": -1.58}, {"member": "cell 3, site 141", "note": "A form of it settled lower while its hops were searched.", "r²SCAN": -1.02, "HSE06": -1.58, "DD-PBE0": -1.98, "HISS": -2.15, "HSE06, relaxed": -1.47}, {"member": "cell 4, site 122", "note": "A form of it settled lower while its hops were searched.", "r²SCAN": -1.34, "HSE06": -1.64, "DD-PBE0": -2.0, "HISS": -2.0, "HSE06, relaxed": -1.73}, {"member": "cell 4, site 167", "r²SCAN": -0.57, "HSE06": -1.21, "DD-PBE0": -1.63, "HISS": -1.89, "HSE06, relaxed": -0.92}, {"member": "cell 5, site 109", "r²SCAN": -0.99, "HSE06": -1.39, "DD-PBE0": -1.78, "HISS": -1.99, "HSE06, relaxed": -1.42}, {"member": "cell 5, site 73", "note": "A form of it settled lower while its hops were searched.", "r²SCAN": -0.99, "HSE06": -1.39, "DD-PBE0": -1.78, "HISS": -1.98, "HSE06, relaxed": -1.42}, {"member": "cell 6, site 108", "note": "A form of it settled lower while its hops were searched.", "r²SCAN": -0.87, "HSE06": -1.52, "DD-PBE0": -1.95, "HISS": -2.19, "HSE06, relaxed": -1.48}, {"member": "cell 6, site 150", "note": "Its charges' forms lie 5.0 Å apart.", "r²SCAN": -0.9, "HSE06": -1.13, "DD-PBE0": -1.5, "HISS": -1.53, "HSE06, relaxed": -1.17}, {"member": "cell 7, site 76", "note": "Its charges' forms lie 2.9 Å apart.", "r²SCAN": -0.61, "HSE06": -0.96, "DD-PBE0": -1.34, "HISS": -1.5, "HSE06, relaxed": -1.0}, {"member": "cell 7, site 80", "note": "Its charges' forms lie 2.9 Å apart.", "r²SCAN": -0.61, "HSE06": -0.96, "DD-PBE0": -1.34, "HISS": -1.5, "HSE06, relaxed": -1.0}, {"member": "cell 8, site 107", "r²SCAN": -0.72, "HSE06": -1.02, "DD-PBE0": -1.38, "HISS": -1.36, "HSE06, relaxed": -1.06}, {"member": "cell 8, site 126", "note": "Its defect led to a lower form of the cell.", "r²SCAN": -0.92, "HSE06": -1.31, "DD-PBE0": -1.7, "HISS": -1.87, "HSE06, relaxed": -1.33}], "agreement": {"margin": 0.05, "all methods": {"on_each_member's_sign": {"agree": 15, "disagree": 0}, "on_each_pair's_order": {"agree": 60, "disagree": 17, "too_close_to_tell": 28}}, "r²SCAN against HSE06, relaxed": {"on_each_member's_sign": {"agree": 15, "disagree": 0}, "on_each_pair's_order": {"agree": 75, "disagree": 5, "too_close_to_tell": 25}, "mean_difference": 0.397, "mean_absolute_difference_as_percent_of_the_mean_size": 31.0, "mean_absolute_difference_in_changes_between_members_as_percent_of_their_mean_size": 34.9}, "HSE06 against HSE06, relaxed": {"on_each_member's_sign": {"agree": 15, "disagree": 0}, "on_each_pair's_order": {"agree": 88, "disagree": 4, "too_close_to_tell": 13}, "mean_difference": -0.002, "mean_absolute_difference_as_percent_of_the_mean_size": 4.5, "mean_absolute_difference_in_changes_between_members_as_percent_of_their_mean_size": 32.2}, "DD-PBE0 against HSE06, relaxed": {"on_each_member's_sign": {"agree": 15, "disagree": 0}, "on_each_pair's_order": {"agree": 82, "disagree": 5, "too_close_to_tell": 18}, "mean_difference": -0.387, "mean_absolute_difference_as_percent_of_the_mean_size": 30.3, "mean_absolute_difference_in_changes_between_members_as_percent_of_their_mean_size": 40.3}, "HISS against HSE06, relaxed": {"on_each_member's_sign": {"agree": 15, "disagree": 0}, "on_each_pair's_order": {"agree": 76, "disagree": 10, "too_close_to_tell": 19}, "mean_difference": -0.516, "mean_absolute_difference_as_percent_of_the_mean_size": 40.3, "mean_absolute_difference_in_changes_between_members_as_percent_of_their_mean_size": 80.4}}}, {"quantity": "the level (0/−2) over the valence edge, in eV", "methods_and_checks": ["Plane-wave PAW DFT in our DFT code, in periodic amorphous cells of about 72 metal atoms that a learned potential quenched and r²SCAN relaxed. r²SCAN found the structures, and the hybrids are single points there. DD-PBE0 has 1/ε∞ of exact exchange, and HISS is a double range-separated hybrid. Each site is an O that was chosen at random, apart from its cell's others. \"HSE06, relaxed\" is no single point, but has each structure converged again in HSE06. At each charge DFT relaxed starting structures about the site. Where a first round of those gave a form of the wanted sort, with an even number of electrons, a learned potential proposed more. The lowest form of that sort was taken, which needn't be the lowest in the cell. Where hops were searched, it then settled, step by step, into any lower minimum that it reaches with its charge kept, either over less than 0.2 eV or, if that minimum is no hop away, by a way no higher than its lowest hop. The film wasn't annealed about it. At −2 the added O is an oxide ion like the rest, and is taken to be the one that is left over when all O are matched to the perfect film's sites by the least movement. At 0 two O are bonded, as a peroxide. The first starts lay within about 3.5 Å of the chosen O, and were followed wherever they relaxed to. The charge −1, which has one hole within 4.2 Å of the added O, was searched from their forms. A single hole counts as trapped if two atoms have at least 0.45 of its spin in r²SCAN, by Hirshfeld's moments. r²SCAN tends to spread a hole, and to distort the film too little about it. It may find none where a hybrid would, and the hybrids' single points may bind one too weakly. That, or a missed form, would make the correlation energy U too low. So a hole was also relaxed in HSE06 directly, with the metals pushed back from one O near the defect, and the spin set there. It began from r²SCAN's lowest minimum, or from the form with no hole, and r²SCAN's starts may include its result. In \"HSE06, relaxed\", levels and comparisons between sites take the lower of the two forms, unless that hole went over 4.2 Å away. Where it's over 0.1 eV the lower, those comparisons leave out the other methods' values that involve this charge, as a film's means always do. They leave out those values in every method where HSE06's hole didn't stay at the defect, and r²SCAN's lies over 0.2 eV above one that spread or went elsewhere. A formation energy has the Fermi level at the same method's conduction edge, counts O from ½O₂ at rest, and has Kumagai and Oba's correction for a charge's images. A level (q/q′) is the Fermi level at which those charges' lowest forms tie. Unless they say otherwise, levels are counted from the same method's conduction edge in the perfect cell, with its atoms at rest, so a positive one is in the band. The valence edge is that cell's highest filled level, and a level under it means that the holes would rather be in the band. Two charges' forms may lie at different places, and what is calculated from both then includes the energy of that move. A site that has no such form, as one that traps nothing, has no value. At 30 sites of ten such defects in three compositions, r²SCAN's search was repeated with up to twice the starts and other random shakes. Of their 55 forms, 51 kept their energy within 0.05 eV. The other four differed by 0.3 to 0.5 eV (20 to 35% of r²SCAN's mean gap), two each way, so a search can miss a lower form. In cells four times as large, relaxed again in r²SCAN at the lower cutoff and with no new search, 55 formation energies moved by 0.13 eV, and 39 levels by 0.12 (root mean squares; both about 9% of that gap). Those of charged added O, of two holes and of two trapped electrons moved by up to 0.5. At the same structures, 16 r²SCAN levels differed in VASP by 0.04 eV, and 47 formation energies by 0.08 (root mean squares; 3 and 6% of that gap). From each method's conduction edge, 27 two-electron levels of added O, and of N, F or Cl in an O's place, lay on average 0.60 eV higher in r²SCAN than in the RPA with G₀W₀'s edge, and 0.42 higher in HSE06 (20 and 14% of G₀W₀'s gap). DD-PBE0's and HISS's differed from the RPA's by 2 and 4% of it (root mean squares). No energy or level of this defect in an amorphous film was compared with a measurement, so those and their trends with composition are unchecked. We found no sound measured energy of a peroxide of In, Ga or Zn. In crystals, the enthalpies of making Li₂O₂, SrO₂ and BaO₂ from their metals' oxides and O₂ were compared with measured ones, at 298 K and with r²SCAN's harmonic modes. HSE06's were too high by 0.29 eV for each added O (a root mean square; 49% of their size), which misses our bar of 0.2 eV, DD-PBE0's by 49%, HISS's by 41% and r²SCAN's by 27%. HSE06's changes between metals were off by 17% of the measured changes, within our bar of 50%. HSE06's gap of amorphous InGaZnO₄ is 21% under measured ones, and DD-PBE0's and HISS's are 8 to 9% over."], "members": [{"member": "cell 1, site 157", "r²SCAN": 0.65, "HSE06": 1.6, "DD-PBE0": 2.08, "HISS": 2.08, "HSE06, relaxed": 1.65}, {"member": "cell 1, site 159", "note": "Its charges' forms lie 6.7 Å apart.", "r²SCAN": 0.86, "HSE06": 1.81, "DD-PBE0": 2.29, "HISS": 2.26, "HSE06, relaxed": 1.85}, {"member": "cell 2, site 109", "note": "Its charges' forms lie 6.8 Å apart.", "r²SCAN": 0.34, "HSE06": 1.36, "DD-PBE0": 1.85, "HISS": 1.93, "HSE06, relaxed": 1.43}, {"member": "cell 2, site 82", "note": "Its charges' forms lie 3.2 Å apart.", "r²SCAN": 0.55, "HSE06": 1.45, "DD-PBE0": 1.93, "HISS": 1.86, "HSE06, relaxed": 1.53}, {"member": "cell 3, site 118", "note": "Its charges' forms lie 3.9 Å apart. A form of it settled lower while its hops were searched.", "r²SCAN": 0.77, "HSE06": 1.66, "DD-PBE0": 2.15, "HISS": 2.14, "HSE06, relaxed": 1.72}, {"member": "cell 3, site 141", "note": "Its charges' forms lie 6.9 Å apart. A form of it settled lower while its hops were searched.", "r²SCAN": 0.46, "HSE06": 1.42, "DD-PBE0": 1.92, "HISS": 1.96, "HSE06, relaxed": 1.48}, {"member": "cell 4, site 122", "note": "Its charges' forms lie 6.7 Å apart. A form of it settled lower while its hops were searched.", "r²SCAN": 0.28, "HSE06": 1.04, "DD-PBE0": 1.52, "HISS": 1.46, "HSE06, relaxed": 1.09}, {"member": "cell 4, site 167", "note": "Its charges' forms lie 7.8 Å apart.", "r²SCAN": 0.89, "HSE06": 1.7, "DD-PBE0": 2.18, "HISS": 2.11, "HSE06, relaxed": 1.76}, {"member": "cell 5, site 109", "note": "Its charges' forms lie 5.0 Å apart.", "r²SCAN": 0.61, "HSE06": 1.59, "DD-PBE0": 2.09, "HISS": 2.13, "HSE06, relaxed": 1.61}, {"member": "cell 5, site 73", "note": "Its charges' forms lie 7.6 Å apart. A form of it settled lower while its hops were searched.", "r²SCAN": 0.47, "HSE06": 1.43, "DD-PBE0": 1.92, "HISS": 1.92, "HSE06, relaxed": 1.45}, {"member": "cell 6, site 108", "note": "Its charges' forms lie 7.2 Å apart. A form of it settled lower while its hops were searched.", "r²SCAN": 0.55, "HSE06": 1.55, "DD-PBE0": 2.05, "HISS": 2.14, "HSE06, relaxed": 1.58}, {"member": "cell 6, site 150", "note": "Its charges' forms lie 5.8 Å apart.", "r²SCAN": 0.4, "HSE06": 1.36, "DD-PBE0": 1.84, "HISS": 1.88, "HSE06, relaxed": 1.39}, {"member": "cell 7, site 76", "note": "Its charges' forms lie 3.8 Å apart.", "r²SCAN": 0.84, "HSE06": 1.79, "DD-PBE0": 2.28, "HISS": 2.28, "HSE06, relaxed": 1.8}, {"member": "cell 7, site 80", "note": "Its charges' forms lie 2.1 Å apart.", "r²SCAN": 0.85, "HSE06": 1.82, "DD-PBE0": 2.3, "HISS": 2.3, "HSE06, relaxed": 1.83}, {"member": "cell 8, site 107", "r²SCAN": 0.68, "HSE06": 1.68, "DD-PBE0": 2.17, "HISS": 2.2, "HSE06, relaxed": 1.72}, {"member": "cell 8, site 126", "note": "Its defect led to a lower form of the cell. Its charges' forms lie 8.4 Å apart.", "r²SCAN": 0.68, "HSE06": 1.63, "DD-PBE0": 2.12, "HISS": 2.16, "HSE06, relaxed": 1.67}], "agreement": {"margin": 0.05, "all methods": {"on_each_member's_sign": {"agree": 16, "disagree": 0}, "on_each_pair's_order": {"agree": 86, "disagree": 6, "too_close_to_tell": 28}}, "HSE06 against r²SCAN": {"on_each_member's_sign": {"agree": 16, "disagree": 0}, "on_each_pair's_order": {"agree": 98, "disagree": 0, "too_close_to_tell": 22}, "mean_difference": 0.938, "mean_absolute_difference_as_percent_of_the_mean_size": 151.9, "mean_absolute_difference_in_changes_between_members_as_percent_of_their_mean_size": 31.1}, "DD-PBE0 against r²SCAN": {"on_each_member's_sign": {"agree": 16, "disagree": 0}, "on_each_pair's_order": {"agree": 98, "disagree": 0, "too_close_to_tell": 22}, "mean_difference": 1.43, "mean_absolute_difference_as_percent_of_the_mean_size": 230.9, "mean_absolute_difference_in_changes_between_members_as_percent_of_their_mean_size": 33.6}, "HISS against r²SCAN": {"on_each_member's_sign": {"agree": 16, "disagree": 0}, "on_each_pair's_order": {"agree": 86, "disagree": 6, "too_close_to_tell": 28}, "mean_difference": 1.43, "mean_absolute_difference_as_percent_of_the_mean_size": 232.1, "mean_absolute_difference_in_changes_between_members_as_percent_of_their_mean_size": 57.1}, "HSE06, relaxed against r²SCAN": {"on_each_member's_sign": {"agree": 16, "disagree": 0}, "on_each_pair's_order": {"agree": 99, "disagree": 0, "too_close_to_tell": 21}, "mean_difference": 0.98, "mean_absolute_difference_as_percent_of_the_mean_size": 158.7, "mean_absolute_difference_in_changes_between_members_as_percent_of_their_mean_size": 29.5}}}, {"quantity": "the level (0/−1) over the valence edge, in eV", "methods_and_checks": ["Plane-wave PAW DFT in our DFT code, in periodic amorphous cells of about 72 metal atoms that a learned potential quenched and r²SCAN relaxed. r²SCAN found the structures, and the hybrids are single points there. DD-PBE0 has 1/ε∞ of exact exchange, and HISS is a double range-separated hybrid. Each site is an O that was chosen at random, apart from its cell's others. \"HSE06, relaxed\" is no single point, but has each structure converged again in HSE06. At each charge DFT relaxed starting structures about the site. Where a first round of those gave a form of the wanted sort, with an even number of electrons, a learned potential proposed more. The lowest form of that sort was taken, which needn't be the lowest in the cell. Where hops were searched, it then settled, step by step, into any lower minimum that it reaches with its charge kept, either over less than 0.2 eV or, if that minimum is no hop away, by a way no higher than its lowest hop. The film wasn't annealed about it. At −2 the added O is an oxide ion like the rest, and is taken to be the one that is left over when all O are matched to the perfect film's sites by the least movement. At 0 two O are bonded, as a peroxide. The first starts lay within about 3.5 Å of the chosen O, and were followed wherever they relaxed to. The charge −1, which has one hole within 4.2 Å of the added O, was searched from their forms. A single hole counts as trapped if two atoms have at least 0.45 of its spin in r²SCAN, by Hirshfeld's moments. r²SCAN tends to spread a hole, and to distort the film too little about it. It may find none where a hybrid would, and the hybrids' single points may bind one too weakly. That, or a missed form, would make the correlation energy U too low. So a hole was also relaxed in HSE06 directly, with the metals pushed back from one O near the defect, and the spin set there. It began from r²SCAN's lowest minimum, or from the form with no hole, and r²SCAN's starts may include its result. In \"HSE06, relaxed\", levels and comparisons between sites take the lower of the two forms, unless that hole went over 4.2 Å away. Where it's over 0.1 eV the lower, those comparisons leave out the other methods' values that involve this charge, as a film's means always do. They leave out those values in every method where HSE06's hole didn't stay at the defect, and r²SCAN's lies over 0.2 eV above one that spread or went elsewhere. A formation energy has the Fermi level at the same method's conduction edge, counts O from ½O₂ at rest, and has Kumagai and Oba's correction for a charge's images. A level (q/q′) is the Fermi level at which those charges' lowest forms tie. Unless they say otherwise, levels are counted from the same method's conduction edge in the perfect cell, with its atoms at rest, so a positive one is in the band. The valence edge is that cell's highest filled level, and a level under it means that the holes would rather be in the band. Two charges' forms may lie at different places, and what is calculated from both then includes the energy of that move. A site that has no such form, as one that traps nothing, has no value. At 30 sites of ten such defects in three compositions, r²SCAN's search was repeated with up to twice the starts and other random shakes. Of their 55 forms, 51 kept their energy within 0.05 eV. The other four differed by 0.3 to 0.5 eV (20 to 35% of r²SCAN's mean gap), two each way, so a search can miss a lower form. In cells four times as large, relaxed again in r²SCAN at the lower cutoff and with no new search, 55 formation energies moved by 0.13 eV, and 39 levels by 0.12 (root mean squares; both about 9% of that gap). Those of charged added O, of two holes and of two trapped electrons moved by up to 0.5. At the same structures, 16 r²SCAN levels differed in VASP by 0.04 eV, and 47 formation energies by 0.08 (root mean squares; 3 and 6% of that gap). From each method's conduction edge, 27 two-electron levels of added O, and of N, F or Cl in an O's place, lay on average 0.60 eV higher in r²SCAN than in the RPA with G₀W₀'s edge, and 0.42 higher in HSE06 (20 and 14% of G₀W₀'s gap). DD-PBE0's and HISS's differed from the RPA's by 2 and 4% of it (root mean squares). No energy or level of this defect in an amorphous film was compared with a measurement, so those and their trends with composition are unchecked. We found no sound measured energy of a peroxide of In, Ga or Zn. In crystals, the enthalpies of making Li₂O₂, SrO₂ and BaO₂ from their metals' oxides and O₂ were compared with measured ones, at 298 K and with r²SCAN's harmonic modes. HSE06's were too high by 0.29 eV for each added O (a root mean square; 49% of their size), which misses our bar of 0.2 eV, DD-PBE0's by 49%, HISS's by 41% and r²SCAN's by 27%. HSE06's changes between metals were off by 17% of the measured changes, within our bar of 50%. HSE06's gap of amorphous InGaZnO₄ is 21% under measured ones, and DD-PBE0's and HISS's are 8 to 9% over."], "members": [{"member": "cell 1, site 157", "r²SCAN": 0.82, "HSE06": 1.96, "DD-PBE0": 2.44, "HISS": 2.41, "HSE06, relaxed": 2.02}, {"member": "cell 1, site 159", "note": "Its charges' forms lie 6.7 Å apart.", "r²SCAN": 1.35, "HSE06": 2.6, "DD-PBE0": 3.09, "HISS": 3.17, "HSE06, relaxed": 2.59}, {"member": "cell 2, site 109", "note": "Its charges' forms lie 6.8 Å apart.", "r²SCAN": 0.61, "HSE06": 1.79, "DD-PBE0": 2.29, "HISS": 2.42, "HSE06, relaxed": 1.87}, {"member": "cell 2, site 82", "note": "Its charges' forms lie 3.1 Å apart.", "r²SCAN": 0.88, "HSE06": 2.01, "DD-PBE0": 2.5, "HISS": 2.5, "HSE06, relaxed": 2.08}, {"member": "cell 3, site 118", "note": "Its charges' forms lie 3.9 Å apart. A form of it settled lower while its hops were searched.", "HSE06, relaxed": 2.41}, {"member": "cell 3, site 141", "note": "Its charges' forms lie 6.9 Å apart.", "r²SCAN": 0.5, "HSE06": 1.93, "DD-PBE0": 2.46, "HISS": 2.64, "HSE06, relaxed": 1.84}, {"member": "cell 4, site 122", "note": "Its charges' forms lie 6.4 Å apart. A form of it settled lower while its hops were searched.", "r²SCAN": 0.57, "HSE06": 1.35, "DD-PBE0": 1.8, "HISS": 1.57, "HSE06, relaxed": 1.42}, {"member": "cell 4, site 167", "note": "Its charges' forms lie 7.8 Å apart.", "r²SCAN": 1.01, "HSE06": 2.24, "DD-PBE0": 2.74, "HISS": 2.75, "HSE06, relaxed": 1.95}, {"member": "cell 5, site 109", "note": "Its charges' forms lie 4.7 Å apart.", "r²SCAN": 0.84, "HSE06": 2.11, "DD-PBE0": 2.63, "HISS": 2.84, "HSE06, relaxed": 2.13}, {"member": "cell 5, site 73", "note": "Its charges' forms lie 7.6 Å apart.", "r²SCAN": 0.57, "HSE06": 1.78, "DD-PBE0": 2.29, "HISS": 2.43, "HSE06, relaxed": 1.8}, {"member": "cell 6, site 108", "note": "Its charges' forms lie 7.2 Å apart.", "r²SCAN": 0.65, "HSE06": 2.22, "DD-PBE0": 2.77, "HISS": 3.1, "HSE06, relaxed": 2.16}, {"member": "cell 6, site 150", "note": "Its charges' forms lie 2.2 Å apart.", "r²SCAN": 0.37, "HSE06": 1.43, "DD-PBE0": 1.91, "HISS": 1.91, "HSE06, relaxed": 1.46}, {"member": "cell 7, site 76", "note": "Its charges' forms lie 2.8 Å apart.", "r²SCAN": 0.99, "HSE06": 2.16, "DD-PBE0": 2.66, "HISS": 2.74, "HSE06, relaxed": 2.16}, {"member": "cell 7, site 80", "r²SCAN": 1.02, "HSE06": 2.21, "DD-PBE0": 2.71, "HISS": 2.78, "HSE06, relaxed": 2.23}, {"member": "cell 8, site 107", "r²SCAN": 0.66, "HSE06": 1.84, "DD-PBE0": 2.32, "HISS": 2.3, "HSE06, relaxed": 1.89}, {"member": "cell 8, site 126", "note": "Its defect led to a lower form of the cell. Its charges' forms lie 8.3 Å apart.", "r²SCAN": 0.83, "HSE06": 2.04, "DD-PBE0": 2.55, "HISS": 2.68, "HSE06, relaxed": 2.08}], "agreement": {"margin": 0.05, "all methods": {"on_each_member's_sign": {"agree": 15, "disagree": 0}, "on_each_pair's_order": {"agree": 66, "disagree": 22, "too_close_to_tell": 17}}, "r²SCAN against HSE06, relaxed": {"on_each_member's_sign": {"agree": 15, "disagree": 0}, "on_each_pair's_order": {"agree": 75, "disagree": 9, "too_close_to_tell": 21}, "mean_difference": -1.2, "mean_absolute_difference_as_percent_of_the_mean_size": 60.7, "mean_absolute_difference_in_changes_between_members_as_percent_of_their_mean_size": 50.2}, "HSE06 against HSE06, relaxed": {"on_each_member's_sign": {"agree": 15, "disagree": 0}, "on_each_pair's_order": {"agree": 82, "disagree": 5, "too_close_to_tell": 18}, "mean_difference": -0.000667, "mean_absolute_difference_as_percent_of_the_mean_size": 3.1, "mean_absolute_difference_in_changes_between_members_as_percent_of_their_mean_size": 27.2}, "DD-PBE0 against HSE06, relaxed": {"on_each_member's_sign": {"agree": 15, "disagree": 0}, "on_each_pair's_order": {"agree": 81, "disagree": 6, "too_close_to_tell": 18}, "mean_difference": 0.499, "mean_absolute_difference_as_percent_of_the_mean_size": 25.2, "mean_absolute_difference_in_changes_between_members_as_percent_of_their_mean_size": 33.0}, "HISS against HSE06, relaxed": {"on_each_member's_sign": {"agree": 15, "disagree": 0}, "on_each_pair's_order": {"agree": 79, "disagree": 8, "too_close_to_tell": 18}, "mean_difference": 0.571, "mean_absolute_difference_as_percent_of_the_mean_size": 28.8, "mean_absolute_difference_in_changes_between_members_as_percent_of_their_mean_size": 68.5}}}, {"quantity": "the level (−1/−2) over the valence edge, in eV", "methods_and_checks": ["Plane-wave PAW DFT in our DFT code, in periodic amorphous cells of about 72 metal atoms that a learned potential quenched and r²SCAN relaxed. r²SCAN found the structures, and the hybrids are single points there. DD-PBE0 has 1/ε∞ of exact exchange, and HISS is a double range-separated hybrid. Each site is an O that was chosen at random, apart from its cell's others. \"HSE06, relaxed\" is no single point, but has each structure converged again in HSE06. At each charge DFT relaxed starting structures about the site. Where a first round of those gave a form of the wanted sort, with an even number of electrons, a learned potential proposed more. The lowest form of that sort was taken, which needn't be the lowest in the cell. Where hops were searched, it then settled, step by step, into any lower minimum that it reaches with its charge kept, either over less than 0.2 eV or, if that minimum is no hop away, by a way no higher than its lowest hop. The film wasn't annealed about it. At −2 the added O is an oxide ion like the rest, and is taken to be the one that is left over when all O are matched to the perfect film's sites by the least movement. At 0 two O are bonded, as a peroxide. The first starts lay within about 3.5 Å of the chosen O, and were followed wherever they relaxed to. The charge −1, which has one hole within 4.2 Å of the added O, was searched from their forms. A single hole counts as trapped if two atoms have at least 0.45 of its spin in r²SCAN, by Hirshfeld's moments. r²SCAN tends to spread a hole, and to distort the film too little about it. It may find none where a hybrid would, and the hybrids' single points may bind one too weakly. That, or a missed form, would make the correlation energy U too low. So a hole was also relaxed in HSE06 directly, with the metals pushed back from one O near the defect, and the spin set there. It began from r²SCAN's lowest minimum, or from the form with no hole, and r²SCAN's starts may include its result. In \"HSE06, relaxed\", levels and comparisons between sites take the lower of the two forms, unless that hole went over 4.2 Å away. Where it's over 0.1 eV the lower, those comparisons leave out the other methods' values that involve this charge, as a film's means always do. They leave out those values in every method where HSE06's hole didn't stay at the defect, and r²SCAN's lies over 0.2 eV above one that spread or went elsewhere. A formation energy has the Fermi level at the same method's conduction edge, counts O from ½O₂ at rest, and has Kumagai and Oba's correction for a charge's images. A level (q/q′) is the Fermi level at which those charges' lowest forms tie. Unless they say otherwise, levels are counted from the same method's conduction edge in the perfect cell, with its atoms at rest, so a positive one is in the band. The valence edge is that cell's highest filled level, and a level under it means that the holes would rather be in the band. Two charges' forms may lie at different places, and what is calculated from both then includes the energy of that move. A site that has no such form, as one that traps nothing, has no value. At 30 sites of ten such defects in three compositions, r²SCAN's search was repeated with up to twice the starts and other random shakes. Of their 55 forms, 51 kept their energy within 0.05 eV. The other four differed by 0.3 to 0.5 eV (20 to 35% of r²SCAN's mean gap), two each way, so a search can miss a lower form. In cells four times as large, relaxed again in r²SCAN at the lower cutoff and with no new search, 55 formation energies moved by 0.13 eV, and 39 levels by 0.12 (root mean squares; both about 9% of that gap). Those of charged added O, of two holes and of two trapped electrons moved by up to 0.5. At the same structures, 16 r²SCAN levels differed in VASP by 0.04 eV, and 47 formation energies by 0.08 (root mean squares; 3 and 6% of that gap). From each method's conduction edge, 27 two-electron levels of added O, and of N, F or Cl in an O's place, lay on average 0.60 eV higher in r²SCAN than in the RPA with G₀W₀'s edge, and 0.42 higher in HSE06 (20 and 14% of G₀W₀'s gap). DD-PBE0's and HISS's differed from the RPA's by 2 and 4% of it (root mean squares). No energy or level of this defect in an amorphous film was compared with a measurement, so those and their trends with composition are unchecked. We found no sound measured energy of a peroxide of In, Ga or Zn. In crystals, the enthalpies of making Li₂O₂, SrO₂ and BaO₂ from their metals' oxides and O₂ were compared with measured ones, at 298 K and with r²SCAN's harmonic modes. HSE06's were too high by 0.29 eV for each added O (a root mean square; 49% of their size), which misses our bar of 0.2 eV, DD-PBE0's by 49%, HISS's by 41% and r²SCAN's by 27%. HSE06's changes between metals were off by 17% of the measured changes, within our bar of 50%. HSE06's gap of amorphous InGaZnO₄ is 21% under measured ones, and DD-PBE0's and HISS's are 8 to 9% over."], "members": [{"member": "cell 1, site 157", "r²SCAN": 0.47, "HSE06": 1.24, "DD-PBE0": 1.73, "HISS": 1.75, "HSE06, relaxed": 1.28}, {"member": "cell 1, site 159", "r²SCAN": 0.38, "HSE06": 1.02, "DD-PBE0": 1.49, "HISS": 1.36, "HSE06, relaxed": 1.12}, {"member": "cell 2, site 109", "r²SCAN": 0.07, "HSE06": 0.92, "DD-PBE0": 1.41, "HISS": 1.45, "HSE06, relaxed": 1.0}, {"member": "cell 2, site 82", "r²SCAN": 0.22, "HSE06": 0.89, "DD-PBE0": 1.36, "HISS": 1.21, "HSE06, relaxed": 0.98}, {"member": "cell 3, site 118", "note": "A form of it settled lower while its hops were searched.", "HSE06, relaxed": 1.02}, {"member": "cell 3, site 141", "note": "A form of it settled lower while its hops were searched.", "r²SCAN": 0.42, "HSE06": 0.92, "DD-PBE0": 1.38, "HISS": 1.29, "HSE06, relaxed": 1.12}, {"member": "cell 4, site 122", "note": "A form of it settled lower while its hops were searched.", "r²SCAN": -0.01, "HSE06": 0.74, "DD-PBE0": 1.24, "HISS": 1.35, "HSE06, relaxed": 0.76}, {"member": "cell 4, site 167", "r²SCAN": 0.76, "HSE06": 1.17, "DD-PBE0": 1.61, "HISS": 1.46, "HSE06, relaxed": 1.57}, {"member": "cell 5, site 109", "r²SCAN": 0.37, "HSE06": 1.07, "DD-PBE0": 1.54, "HISS": 1.41, "HSE06, relaxed": 1.1}, {"member": "cell 5, site 73", "note": "A form of it settled lower while its hops were searched.", "r²SCAN": 0.37, "HSE06": 1.08, "DD-PBE0": 1.55, "HISS": 1.42, "HSE06, relaxed": 1.1}, {"member": "cell 6, site 108", "note": "A form of it settled lower while its hops were searched.", "r²SCAN": 0.45, "HSE06": 0.89, "DD-PBE0": 1.33, "HISS": 1.19, "HSE06, relaxed": 1.01}, {"member": "cell 6, site 150", "note": "Its charges' forms lie 5.0 Å apart.", "r²SCAN": 0.43, "HSE06": 1.29, "DD-PBE0": 1.78, "HISS": 1.85, "HSE06, relaxed": 1.32}, {"member": "cell 7, site 76", "note": "Its charges' forms lie 2.9 Å apart.", "r²SCAN": 0.68, "HSE06": 1.42, "DD-PBE0": 1.9, "HISS": 1.82, "HSE06, relaxed": 1.43}, {"member": "cell 7, site 80", "note": "Its charges' forms lie 2.9 Å apart.", "r²SCAN": 0.68, "HSE06": 1.43, "DD-PBE0": 1.9, "HISS": 1.82, "HSE06, relaxed": 1.43}, {"member": "cell 8, site 107", "r²SCAN": 0.7, "HSE06": 1.51, "DD-PBE0": 2.01, "HISS": 2.09, "HSE06, relaxed": 1.55}, {"member": "cell 8, site 126", "note": "Its defect led to a lower form of the cell.", "r²SCAN": 0.53, "HSE06": 1.23, "DD-PBE0": 1.7, "HISS": 1.63, "HSE06, relaxed": 1.26}], "agreement": {"margin": 0.05, "all methods": {"on_each_member's_sign": {"agree": 14, "disagree": 0, "too_close_to_tell": 1}, "on_each_pair's_order": {"agree": 61, "disagree": 18, "too_close_to_tell": 26}}, "r²SCAN against HSE06, relaxed": {"on_each_member's_sign": {"agree": 14, "disagree": 0, "too_close_to_tell": 1}, "on_each_pair's_order": {"agree": 80, "disagree": 4, "too_close_to_tell": 21}, "mean_difference": -0.767, "mean_absolute_difference_as_percent_of_the_mean_size": 63.8, "mean_absolute_difference_in_changes_between_members_as_percent_of_their_mean_size": 35.2}, "HSE06 against HSE06, relaxed": {"on_each_member's_sign": {"agree": 15, "disagree": 0}, "on_each_pair's_order": {"agree": 84, "disagree": 5, "too_close_to_tell": 16}, "mean_difference": -0.0807, "mean_absolute_difference_as_percent_of_the_mean_size": 6.7, "mean_absolute_difference_in_changes_between_members_as_percent_of_their_mean_size": 35.9}, "DD-PBE0 against HSE06, relaxed": {"on_each_member's_sign": {"agree": 15, "disagree": 0}, "on_each_pair's_order": {"agree": 84, "disagree": 5, "too_close_to_tell": 16}, "mean_difference": 0.393, "mean_absolute_difference_as_percent_of_the_mean_size": 32.7, "mean_absolute_difference_in_changes_between_members_as_percent_of_their_mean_size": 41.1}, "HISS against HSE06, relaxed": {"on_each_member's_sign": {"agree": 15, "disagree": 0}, "on_each_pair's_order": {"agree": 74, "disagree": 10, "too_close_to_tell": 21}, "mean_difference": 0.338, "mean_absolute_difference_as_percent_of_the_mean_size": 29.3, "mean_absolute_difference_in_changes_between_members_as_percent_of_their_mean_size": 75.9}}}, {"quantity": "the correlation energy U, which is the second electron's level less the first's, in eV", "methods_and_checks": ["Plane-wave PAW DFT in our DFT code, in periodic amorphous cells of about 72 metal atoms that a learned potential quenched and r²SCAN relaxed. r²SCAN found the structures, and the hybrids are single points there. DD-PBE0 has 1/ε∞ of exact exchange, and HISS is a double range-separated hybrid. Each site is an O that was chosen at random, apart from its cell's others. \"HSE06, relaxed\" is no single point, but has each structure converged again in HSE06. At each charge DFT relaxed starting structures about the site. Where a first round of those gave a form of the wanted sort, with an even number of electrons, a learned potential proposed more. The lowest form of that sort was taken, which needn't be the lowest in the cell. Where hops were searched, it then settled, step by step, into any lower minimum that it reaches with its charge kept, either over less than 0.2 eV or, if that minimum is no hop away, by a way no higher than its lowest hop. The film wasn't annealed about it. At −2 the added O is an oxide ion like the rest, and is taken to be the one that is left over when all O are matched to the perfect film's sites by the least movement. At 0 two O are bonded, as a peroxide. The first starts lay within about 3.5 Å of the chosen O, and were followed wherever they relaxed to. The charge −1, which has one hole within 4.2 Å of the added O, was searched from their forms. A single hole counts as trapped if two atoms have at least 0.45 of its spin in r²SCAN, by Hirshfeld's moments. r²SCAN tends to spread a hole, and to distort the film too little about it. It may find none where a hybrid would, and the hybrids' single points may bind one too weakly. That, or a missed form, would make the correlation energy U too low. So a hole was also relaxed in HSE06 directly, with the metals pushed back from one O near the defect, and the spin set there. It began from r²SCAN's lowest minimum, or from the form with no hole, and r²SCAN's starts may include its result. In \"HSE06, relaxed\", levels and comparisons between sites take the lower of the two forms, unless that hole went over 4.2 Å away. Where it's over 0.1 eV the lower, those comparisons leave out the other methods' values that involve this charge, as a film's means always do. They leave out those values in every method where HSE06's hole didn't stay at the defect, and r²SCAN's lies over 0.2 eV above one that spread or went elsewhere. A formation energy has the Fermi level at the same method's conduction edge, counts O from ½O₂ at rest, and has Kumagai and Oba's correction for a charge's images. A level (q/q′) is the Fermi level at which those charges' lowest forms tie. Unless they say otherwise, levels are counted from the same method's conduction edge in the perfect cell, with its atoms at rest, so a positive one is in the band. The valence edge is that cell's highest filled level, and a level under it means that the holes would rather be in the band. Two charges' forms may lie at different places, and what is calculated from both then includes the energy of that move. A site that has no such form, as one that traps nothing, has no value. At 30 sites of ten such defects in three compositions, r²SCAN's search was repeated with up to twice the starts and other random shakes. Of their 55 forms, 51 kept their energy within 0.05 eV. The other four differed by 0.3 to 0.5 eV (20 to 35% of r²SCAN's mean gap), two each way, so a search can miss a lower form. In cells four times as large, relaxed again in r²SCAN at the lower cutoff and with no new search, 55 formation energies moved by 0.13 eV, and 39 levels by 0.12 (root mean squares; both about 9% of that gap). Those of charged added O, of two holes and of two trapped electrons moved by up to 0.5. At the same structures, 16 r²SCAN levels differed in VASP by 0.04 eV, and 47 formation energies by 0.08 (root mean squares; 3 and 6% of that gap). From each method's conduction edge, 27 two-electron levels of added O, and of N, F or Cl in an O's place, lay on average 0.60 eV higher in r²SCAN than in the RPA with G₀W₀'s edge, and 0.42 higher in HSE06 (20 and 14% of G₀W₀'s gap). DD-PBE0's and HISS's differed from the RPA's by 2 and 4% of it (root mean squares). No energy or level of this defect in an amorphous film was compared with a measurement, so those and their trends with composition are unchecked. We found no sound measured energy of a peroxide of In, Ga or Zn. In crystals, the enthalpies of making Li₂O₂, SrO₂ and BaO₂ from their metals' oxides and O₂ were compared with measured ones, at 298 K and with r²SCAN's harmonic modes. HSE06's were too high by 0.29 eV for each added O (a root mean square; 49% of their size), which misses our bar of 0.2 eV, DD-PBE0's by 49%, HISS's by 41% and r²SCAN's by 27%. HSE06's changes between metals were off by 17% of the measured changes, within our bar of 50%. HSE06's gap of amorphous InGaZnO₄ is 21% under measured ones, and DD-PBE0's and HISS's are 8 to 9% over."], "members": [{"member": "cell 1, site 157", "r²SCAN": -0.34, "HSE06": -0.72, "DD-PBE0": -0.71, "HISS": -0.66, "HSE06, relaxed": -0.74}, {"member": "cell 1, site 159", "note": "Its charges' forms lie up to 6.7 Å apart.", "r²SCAN": -0.97, "HSE06": -1.58, "DD-PBE0": -1.6, "HISS": -1.8, "HSE06, relaxed": -1.47}, {"member": "cell 2, site 109", "note": "Its charges' forms lie up to 6.8 Å apart.", "r²SCAN": -0.54, "HSE06": -0.88, "DD-PBE0": -0.88, "HISS": -0.98, "HSE06, relaxed": -0.87}, {"member": "cell 2, site 82", "note": "Its charges' forms lie up to 3.2 Å apart.", "r²SCAN": -0.66, "HSE06": -1.11, "DD-PBE0": -1.14, "HISS": -1.29, "HSE06, relaxed": -1.1}, {"member": "cell 3, site 118", "note": "Its charges' forms lie up to 3.9 Å apart. A form of it settled lower while its hops were searched.", "HSE06, relaxed": -1.39}, {"member": "cell 3, site 141", "note": "Its charges' forms lie up to 6.9 Å apart. A form of it settled lower while its hops were searched.", "r²SCAN": -0.08, "HSE06": -1.01, "DD-PBE0": -1.08, "HISS": -1.35, "HSE06, relaxed": -0.72}, {"member": "cell 4, site 122", "note": "Its charges' forms lie up to 6.7 Å apart. A form of it settled lower while its hops were searched.", "r²SCAN": -0.57, "HSE06": -0.62, "DD-PBE0": -0.56, "HISS": -0.22, "HSE06, relaxed": -0.66}, {"member": "cell 4, site 167", "note": "Its charges' forms lie up to 7.8 Å apart.", "r²SCAN": -0.25, "HSE06": -1.07, "DD-PBE0": -1.14, "HISS": -1.29, "HSE06, relaxed": -0.38}, {"member": "cell 5, site 109", "note": "Its charges' forms lie up to 5.0 Å apart.", "r²SCAN": -0.47, "HSE06": -1.04, "DD-PBE0": -1.08, "HISS": -1.42, "HSE06, relaxed": -1.03}, {"member": "cell 5, site 73", "note": "Its charges' forms lie up to 7.6 Å apart. A form of it settled lower while its hops were searched.", "r²SCAN": -0.19, "HSE06": -0.7, "DD-PBE0": -0.74, "HISS": -1.01, "HSE06, relaxed": -0.7}, {"member": "cell 6, site 108", "note": "Its charges' forms lie up to 7.2 Å apart. A form of it settled lower while its hops were searched.", "r²SCAN": -0.2, "HSE06": -1.32, "DD-PBE0": -1.44, "HISS": -1.9, "HSE06, relaxed": -1.16}, {"member": "cell 6, site 150", "note": "Its charges' forms lie up to 5.8 Å apart.", "r²SCAN": 0.06, "HSE06": -0.14, "DD-PBE0": -0.14, "HISS": -0.05, "HSE06, relaxed": -0.14}, {"member": "cell 7, site 76", "note": "Its charges' forms lie up to 3.8 Å apart.", "r²SCAN": -0.31, "HSE06": -0.73, "DD-PBE0": -0.76, "HISS": -0.93, "HSE06, relaxed": -0.73}, {"member": "cell 7, site 80", "note": "Its charges' forms lie up to 2.9 Å apart.", "r²SCAN": -0.34, "HSE06": -0.79, "DD-PBE0": -0.8, "HISS": -0.96, "HSE06, relaxed": -0.8}, {"member": "cell 8, site 107", "r²SCAN": 0.03, "HSE06": -0.33, "DD-PBE0": -0.31, "HISS": -0.21, "HSE06, relaxed": -0.34}, {"member": "cell 8, site 126", "note": "Its defect led to a lower form of the cell. Its charges' forms lie up to 8.4 Å apart.", "r²SCAN": -0.3, "HSE06": -0.82, "DD-PBE0": -0.85, "HISS": -1.06, "HSE06, relaxed": -0.81}], "agreement": {"margin": 0.05, "all methods": {"on_each_member's_sign": {"agree": 13, "disagree": 1, "too_close_to_tell": 1}, "on_each_pair's_order": {"agree": 49, "disagree": 37, "too_close_to_tell": 19}}, "r²SCAN against HSE06, relaxed": {"on_each_member's_sign": {"agree": 13, "disagree": 1, "too_close_to_tell": 1}, "on_each_pair's_order": {"agree": 70, "disagree": 17, "too_close_to_tell": 18}, "mean_difference": 0.435, "mean_absolute_difference_as_percent_of_the_mean_size": 56.0, "mean_absolute_difference_in_changes_between_members_as_percent_of_their_mean_size": 61.4}, "HSE06 against HSE06, relaxed": {"on_each_member's_sign": {"agree": 15, "disagree": 0}, "on_each_pair's_order": {"agree": 82, "disagree": 11, "too_close_to_tell": 12}, "mean_difference": -0.0807, "mean_absolute_difference_as_percent_of_the_mean_size": 11.8, "mean_absolute_difference_in_changes_between_members_as_percent_of_their_mean_size": 41.7}, "DD-PBE0 against HSE06, relaxed": {"on_each_member's_sign": {"agree": 15, "disagree": 0}, "on_each_pair's_order": {"agree": 80, "disagree": 12, "too_close_to_tell": 13}, "mean_difference": -0.105, "mean_absolute_difference_as_percent_of_the_mean_size": 16.3, "mean_absolute_difference_in_changes_between_members_as_percent_of_their_mean_size": 53.1}, "HISS against HSE06, relaxed": {"on_each_member's_sign": {"agree": 14, "disagree": 0, "too_close_to_tell": 1}, "on_each_pair's_order": {"agree": 74, "disagree": 14, "too_close_to_tell": 17}, "mean_difference": -0.232, "mean_absolute_difference_as_percent_of_the_mean_size": 42.6, "mean_absolute_difference_in_changes_between_members_as_percent_of_their_mean_size": 105.5}}}, {"quantity": "the formation energy at charge 0, in eV", "methods_and_checks": ["Plane-wave PAW DFT in our DFT code, in periodic amorphous cells of about 72 metal atoms that a learned potential quenched and r²SCAN relaxed. r²SCAN found the structures, and the hybrids are single points there. DD-PBE0 has 1/ε∞ of exact exchange, and HISS is a double range-separated hybrid. Each site is an O that was chosen at random, apart from its cell's others. \"HSE06, relaxed\" is no single point, but has each structure converged again in HSE06. At each charge DFT relaxed starting structures about the site. Where a first round of those gave a form of the wanted sort, with an even number of electrons, a learned potential proposed more. The lowest form of that sort was taken, which needn't be the lowest in the cell. Where hops were searched, it then settled, step by step, into any lower minimum that it reaches with its charge kept, either over less than 0.2 eV or, if that minimum is no hop away, by a way no higher than its lowest hop. The film wasn't annealed about it. At −2 the added O is an oxide ion like the rest, and is taken to be the one that is left over when all O are matched to the perfect film's sites by the least movement. At 0 two O are bonded, as a peroxide. The first starts lay within about 3.5 Å of the chosen O, and were followed wherever they relaxed to. The charge −1, which has one hole within 4.2 Å of the added O, was searched from their forms. A single hole counts as trapped if two atoms have at least 0.45 of its spin in r²SCAN, by Hirshfeld's moments. r²SCAN tends to spread a hole, and to distort the film too little about it. It may find none where a hybrid would, and the hybrids' single points may bind one too weakly. That, or a missed form, would make the correlation energy U too low. So a hole was also relaxed in HSE06 directly, with the metals pushed back from one O near the defect, and the spin set there. It began from r²SCAN's lowest minimum, or from the form with no hole, and r²SCAN's starts may include its result. In \"HSE06, relaxed\", levels and comparisons between sites take the lower of the two forms, unless that hole went over 4.2 Å away. Where it's over 0.1 eV the lower, those comparisons leave out the other methods' values that involve this charge, as a film's means always do. They leave out those values in every method where HSE06's hole didn't stay at the defect, and r²SCAN's lies over 0.2 eV above one that spread or went elsewhere. A formation energy has the Fermi level at the same method's conduction edge, counts O from ½O₂ at rest, and has Kumagai and Oba's correction for a charge's images. A level (q/q′) is the Fermi level at which those charges' lowest forms tie. Unless they say otherwise, levels are counted from the same method's conduction edge in the perfect cell, with its atoms at rest, so a positive one is in the band. The valence edge is that cell's highest filled level, and a level under it means that the holes would rather be in the band. Two charges' forms may lie at different places, and what is calculated from both then includes the energy of that move. A site that has no such form, as one that traps nothing, has no value. At 30 sites of ten such defects in three compositions, r²SCAN's search was repeated with up to twice the starts and other random shakes. Of their 55 forms, 51 kept their energy within 0.05 eV. The other four differed by 0.3 to 0.5 eV (20 to 35% of r²SCAN's mean gap), two each way, so a search can miss a lower form. In cells four times as large, relaxed again in r²SCAN at the lower cutoff and with no new search, 55 formation energies moved by 0.13 eV, and 39 levels by 0.12 (root mean squares; both about 9% of that gap). Those of charged added O, of two holes and of two trapped electrons moved by up to 0.5. At the same structures, 16 r²SCAN levels differed in VASP by 0.04 eV, and 47 formation energies by 0.08 (root mean squares; 3 and 6% of that gap). From each method's conduction edge, 27 two-electron levels of added O, and of N, F or Cl in an O's place, lay on average 0.60 eV higher in r²SCAN than in the RPA with G₀W₀'s edge, and 0.42 higher in HSE06 (20 and 14% of G₀W₀'s gap). DD-PBE0's and HISS's differed from the RPA's by 2 and 4% of it (root mean squares). No energy or level of this defect in an amorphous film was compared with a measurement, so those and their trends with composition are unchecked. We found no sound measured energy of a peroxide of In, Ga or Zn. In crystals, the enthalpies of making Li₂O₂, SrO₂ and BaO₂ from their metals' oxides and O₂ were compared with measured ones, at 298 K and with r²SCAN's harmonic modes. HSE06's were too high by 0.29 eV for each added O (a root mean square; 49% of their size), which misses our bar of 0.2 eV, DD-PBE0's by 49%, HISS's by 41% and r²SCAN's by 27%. HSE06's changes between metals were off by 17% of the measured changes, within our bar of 50%. HSE06's gap of amorphous InGaZnO₄ is 21% under measured ones, and DD-PBE0's and HISS's are 8 to 9% over."], "members": [{"member": "cell 1, site 157", "r²SCAN": 0.69, "HSE06": 0.82, "DD-PBE0": 0.8, "HISS": 0.7, "HSE06, relaxed": 0.81}, {"member": "cell 1, site 159", "r²SCAN": 0.42, "HSE06": 0.55, "DD-PBE0": 0.54, "HISS": 0.46, "HSE06, relaxed": 0.56}, {"member": "cell 2, site 109", "r²SCAN": 0.75, "HSE06": 0.83, "DD-PBE0": 0.8, "HISS": 0.63, "HSE06, relaxed": 0.82}, {"member": "cell 2, site 82", "r²SCAN": 0.76, "HSE06": 1.03, "DD-PBE0": 1.02, "HISS": 1.02, "HSE06, relaxed": 1.01}, {"member": "cell 3, site 118", "note": "A form of it settled lower while its hops were searched.", "r²SCAN": 0.47, "HSE06": 0.6, "DD-PBE0": 0.59, "HISS": 0.52, "HSE06, relaxed": 0.59}, {"member": "cell 3, site 141", "r²SCAN": 0.97, "HSE06": 1.12, "DD-PBE0": 1.1, "HISS": 1.0, "HSE06, relaxed": 1.1}, {"member": "cell 4, site 122", "note": "A form of it settled lower while its hops were searched.", "r²SCAN": 0.87, "HSE06": 1.22, "DD-PBE0": 1.23, "HISS": 1.28, "HSE06, relaxed": 1.23}, {"member": "cell 4, site 167", "r²SCAN": 0.78, "HSE06": 0.96, "DD-PBE0": 0.95, "HISS": 0.85, "HSE06, relaxed": 0.98}, {"member": "cell 5, site 109", "r²SCAN": 0.7, "HSE06": 0.82, "DD-PBE0": 0.79, "HISS": 0.63, "HSE06, relaxed": 0.81}, {"member": "cell 5, site 73", "r²SCAN": 0.98, "HSE06": 1.15, "DD-PBE0": 1.13, "HISS": 1.04, "HSE06, relaxed": 1.13}, {"member": "cell 6, site 108", "r²SCAN": 0.68, "HSE06": 0.78, "DD-PBE0": 0.75, "HISS": 0.58, "HSE06, relaxed": 0.8}, {"member": "cell 6, site 150", "r²SCAN": 1.03, "HSE06": 1.21, "DD-PBE0": 1.2, "HISS": 1.19, "HSE06, relaxed": 1.21}, {"member": "cell 7, site 76", "r²SCAN": 0.5, "HSE06": 0.64, "DD-PBE0": 0.62, "HISS": 0.49, "HSE06, relaxed": 0.65}, {"member": "cell 7, site 80", "r²SCAN": 0.48, "HSE06": 0.59, "DD-PBE0": 0.57, "HISS": 0.46, "HSE06, relaxed": 0.58}, {"member": "cell 8, site 107", "r²SCAN": 1.04, "HSE06": 1.19, "DD-PBE0": 1.18, "HISS": 1.11, "HSE06, relaxed": 1.17}, {"member": "cell 8, site 126", "note": "Its defect led to a lower form of the cell.", "r²SCAN": 0.77, "HSE06": 0.94, "DD-PBE0": 0.93, "HISS": 0.86, "HSE06, relaxed": 0.9}], "agreement": {"margin": 0.05, "all methods": {"on_each_member's_sign": {"agree": 16, "disagree": 0}, "on_each_pair's_order": {"agree": 92, "disagree": 5, "too_close_to_tell": 23}}, "HSE06 against r²SCAN": {"on_each_member's_sign": {"agree": 16, "disagree": 0}, "on_each_pair's_order": {"agree": 95, "disagree": 2, "too_close_to_tell": 23}, "mean_difference": 0.16, "mean_absolute_difference_as_percent_of_the_mean_size": 21.5, "mean_absolute_difference_in_changes_between_members_as_percent_of_their_mean_size": 28.7}, "DD-PBE0 against r²SCAN": {"on_each_member's_sign": {"agree": 16, "disagree": 0}, "on_each_pair's_order": {"agree": 95, "disagree": 2, "too_close_to_tell": 23}, "mean_difference": 0.144, "mean_absolute_difference_as_percent_of_the_mean_size": 19.4, "mean_absolute_difference_in_changes_between_members_as_percent_of_their_mean_size": 32.8}, "HISS against r²SCAN": {"on_each_member's_sign": {"agree": 16, "disagree": 0}, "on_each_pair's_order": {"agree": 93, "disagree": 5, "too_close_to_tell": 22}, "mean_difference": 0.0581, "mean_absolute_difference_as_percent_of_the_mean_size": 13.2, "mean_absolute_difference_in_changes_between_members_as_percent_of_their_mean_size": 60.4}, "HSE06, relaxed against r²SCAN": {"on_each_member's_sign": {"agree": 16, "disagree": 0}, "on_each_pair's_order": {"agree": 95, "disagree": 3, "too_close_to_tell": 22}, "mean_difference": 0.154, "mean_absolute_difference_as_percent_of_the_mean_size": 20.7, "mean_absolute_difference_in_changes_between_members_as_percent_of_their_mean_size": 29.0}}}, {"quantity": "the formation energy at charge −1, in eV", "methods_and_checks": ["Plane-wave PAW DFT in our DFT code, in periodic amorphous cells of about 72 metal atoms that a learned potential quenched and r²SCAN relaxed. r²SCAN found the structures, and the hybrids are single points there. DD-PBE0 has 1/ε∞ of exact exchange, and HISS is a double range-separated hybrid. Each site is an O that was chosen at random, apart from its cell's others. \"HSE06, relaxed\" is no single point, but has each structure converged again in HSE06. At each charge DFT relaxed starting structures about the site. Where a first round of those gave a form of the wanted sort, with an even number of electrons, a learned potential proposed more. The lowest form of that sort was taken, which needn't be the lowest in the cell. Where hops were searched, it then settled, step by step, into any lower minimum that it reaches with its charge kept, either over less than 0.2 eV or, if that minimum is no hop away, by a way no higher than its lowest hop. The film wasn't annealed about it. At −2 the added O is an oxide ion like the rest, and is taken to be the one that is left over when all O are matched to the perfect film's sites by the least movement. At 0 two O are bonded, as a peroxide. The first starts lay within about 3.5 Å of the chosen O, and were followed wherever they relaxed to. The charge −1, which has one hole within 4.2 Å of the added O, was searched from their forms. A single hole counts as trapped if two atoms have at least 0.45 of its spin in r²SCAN, by Hirshfeld's moments. r²SCAN tends to spread a hole, and to distort the film too little about it. It may find none where a hybrid would, and the hybrids' single points may bind one too weakly. That, or a missed form, would make the correlation energy U too low. So a hole was also relaxed in HSE06 directly, with the metals pushed back from one O near the defect, and the spin set there. It began from r²SCAN's lowest minimum, or from the form with no hole, and r²SCAN's starts may include its result. In \"HSE06, relaxed\", levels and comparisons between sites take the lower of the two forms, unless that hole went over 4.2 Å away. Where it's over 0.1 eV the lower, those comparisons leave out the other methods' values that involve this charge, as a film's means always do. They leave out those values in every method where HSE06's hole didn't stay at the defect, and r²SCAN's lies over 0.2 eV above one that spread or went elsewhere. A formation energy has the Fermi level at the same method's conduction edge, counts O from ½O₂ at rest, and has Kumagai and Oba's correction for a charge's images. A level (q/q′) is the Fermi level at which those charges' lowest forms tie. Unless they say otherwise, levels are counted from the same method's conduction edge in the perfect cell, with its atoms at rest, so a positive one is in the band. The valence edge is that cell's highest filled level, and a level under it means that the holes would rather be in the band. Two charges' forms may lie at different places, and what is calculated from both then includes the energy of that move. A site that has no such form, as one that traps nothing, has no value. At 30 sites of ten such defects in three compositions, r²SCAN's search was repeated with up to twice the starts and other random shakes. Of their 55 forms, 51 kept their energy within 0.05 eV. The other four differed by 0.3 to 0.5 eV (20 to 35% of r²SCAN's mean gap), two each way, so a search can miss a lower form. In cells four times as large, relaxed again in r²SCAN at the lower cutoff and with no new search, 55 formation energies moved by 0.13 eV, and 39 levels by 0.12 (root mean squares; both about 9% of that gap). Those of charged added O, of two holes and of two trapped electrons moved by up to 0.5. At the same structures, 16 r²SCAN levels differed in VASP by 0.04 eV, and 47 formation energies by 0.08 (root mean squares; 3 and 6% of that gap). From each method's conduction edge, 27 two-electron levels of added O, and of N, F or Cl in an O's place, lay on average 0.60 eV higher in r²SCAN than in the RPA with G₀W₀'s edge, and 0.42 higher in HSE06 (20 and 14% of G₀W₀'s gap). DD-PBE0's and HISS's differed from the RPA's by 2 and 4% of it (root mean squares). No energy or level of this defect in an amorphous film was compared with a measurement, so those and their trends with composition are unchecked. We found no sound measured energy of a peroxide of In, Ga or Zn. In crystals, the enthalpies of making Li₂O₂, SrO₂ and BaO₂ from their metals' oxides and O₂ were compared with measured ones, at 298 K and with r²SCAN's harmonic modes. HSE06's were too high by 0.29 eV for each added O (a root mean square; 49% of their size), which misses our bar of 0.2 eV, DD-PBE0's by 49%, HISS's by 41% and r²SCAN's by 27%. HSE06's changes between metals were off by 17% of the measured changes, within our bar of 50%. HSE06's gap of amorphous InGaZnO₄ is 21% under measured ones, and DD-PBE0's and HISS's are 8 to 9% over."], "members": [{"member": "cell 1, site 157", "note": "Its own metals are InGaZn.", "r²SCAN": 0.19, "HSE06": 0.37, "DD-PBE0": -0.02, "HISS": -0.2, "HSE06, relaxed": 0.34}, {"member": "cell 1, site 159", "note": "Its own metals are In2GaZn.", "r²SCAN": 0.44, "HSE06": 0.74, "DD-PBE0": 0.37, "HISS": 0.31, "HSE06, relaxed": 0.64}, {"member": "cell 2, site 109", "note": "Its own metals are InGa2.", "r²SCAN": 0.25, "HSE06": 0.44, "DD-PBE0": 0.06, "HISS": -0.01, "HSE06, relaxed": 0.4}, {"member": "cell 2, site 82", "note": "Its own metals are In2Ga.", "r²SCAN": 0.54, "HSE06": 0.85, "DD-PBE0": 0.48, "HISS": 0.45, "HSE06, relaxed": 0.8}, {"member": "cell 3, site 118", "note": "Its own metals are In2Ga.", "HSE06, relaxed": 0.41}, {"member": "cell 3, site 141", "note": "Its own metals are InGaZn.", "r²SCAN": 0.02, "HSE06": 0.55, "DD-PBE0": 0.21, "HISS": 0.2, "HSE06, relaxed": 0.35}, {"member": "cell 4, site 122", "note": "Its own metals are InGa.", "r²SCAN": 0.1, "HSE06": 0.19, "DD-PBE0": -0.21, "HISS": -0.5, "HSE06, relaxed": 0.15}, {"member": "cell 4, site 167", "note": "Its own metals are InGaZn.", "r²SCAN": 0.46, "HSE06": 0.82, "DD-PBE0": 0.45, "HISS": 0.25, "HSE06, relaxed": 0.44}, {"member": "cell 5, site 109", "note": "Its own metals are InGa2.", "r²SCAN": 0.18, "HSE06": 0.46, "DD-PBE0": 0.09, "HISS": 0.07, "HSE06, relaxed": 0.41}, {"member": "cell 5, site 73", "note": "Its own metals are InGa2.", "r²SCAN": 0.18, "HSE06": 0.46, "DD-PBE0": 0.1, "HISS": 0.07, "HSE06, relaxed": 0.41}, {"member": "cell 6, site 108", "note": "Its own metals are In2Zn.", "r²SCAN": 0.0, "HSE06": 0.58, "DD-PBE0": 0.24, "HISS": 0.29, "HSE06, relaxed": 0.48}, {"member": "cell 6, site 150", "note": "Its own metals are In2Ga.", "r²SCAN": 0.08, "HSE06": 0.22, "DD-PBE0": -0.16, "HISS": -0.28, "HSE06, relaxed": 0.19}, {"member": "cell 7, site 76", "note": "Its own metals are In3.", "r²SCAN": 0.2, "HSE06": 0.41, "DD-PBE0": 0.03, "HISS": -0.08, "HSE06, relaxed": 0.38}, {"member": "cell 7, site 80", "note": "Its own metals are In3.", "r²SCAN": 0.2, "HSE06": 0.41, "DD-PBE0": 0.04, "HISS": -0.08, "HSE06, relaxed": 0.38}, {"member": "cell 8, site 107", "note": "Its own metals are InZn2.", "r²SCAN": 0.29, "HSE06": 0.5, "DD-PBE0": 0.11, "HISS": -0.04, "HSE06, relaxed": 0.45}, {"member": "cell 8, site 126", "note": "Its own metals are InGa2. Its defect led to a lower form of the cell.", "r²SCAN": 0.15, "HSE06": 0.45, "DD-PBE0": 0.08, "HISS": 0.05, "HSE06, relaxed": 0.38}], "agreement": {"margin": 0.05, "all methods": {"on_each_member's_sign": {"agree": 5, "disagree": 5, "too_close_to_tell": 5}, "on_each_pair's_order": {"agree": 47, "disagree": 27, "too_close_to_tell": 31}}, "r²SCAN against HSE06, relaxed": {"on_each_member's_sign": {"agree": 13, "disagree": 0, "too_close_to_tell": 2}, "on_each_pair's_order": {"agree": 56, "disagree": 11, "too_close_to_tell": 38}, "mean_difference": -0.195, "mean_absolute_difference_as_percent_of_the_mean_size": 47.7, "mean_absolute_difference_in_changes_between_members_as_percent_of_their_mean_size": 77.1}, "HSE06 against HSE06, relaxed": {"on_each_member's_sign": {"agree": 15, "disagree": 0}, "on_each_pair's_order": {"agree": 65, "disagree": 3, "too_close_to_tell": 37}, "mean_difference": 0.0833, "mean_absolute_difference_as_percent_of_the_mean_size": 20.2, "mean_absolute_difference_in_changes_between_members_as_percent_of_their_mean_size": 48.8}, "DD-PBE0 against HSE06, relaxed": {"on_each_member's_sign": {"agree": 10, "disagree": 2, "too_close_to_tell": 3}, "on_each_pair's_order": {"agree": 65, "disagree": 4, "too_close_to_tell": 36}, "mean_difference": -0.289, "mean_absolute_difference_as_percent_of_the_mean_size": 70.2, "mean_absolute_difference_in_changes_between_members_as_percent_of_their_mean_size": 57.8}, "HISS against HSE06, relaxed": {"on_each_member's_sign": {"agree": 7, "disagree": 5, "too_close_to_tell": 3}, "on_each_pair's_order": {"agree": 64, "disagree": 4, "too_close_to_tell": 37}, "mean_difference": -0.38, "mean_absolute_difference_as_percent_of_the_mean_size": 91.9, "mean_absolute_difference_in_changes_between_members_as_percent_of_their_mean_size": 97.0}}}, {"quantity": "the formation energy at charge −2, in eV", "methods_and_checks": ["Plane-wave PAW DFT in our DFT code, in periodic amorphous cells of about 72 metal atoms that a learned potential quenched and r²SCAN relaxed. r²SCAN found the structures, and the hybrids are single points there. DD-PBE0 has 1/ε∞ of exact exchange, and HISS is a double range-separated hybrid. Each site is an O that was chosen at random, apart from its cell's others. \"HSE06, relaxed\" is no single point, but has each structure converged again in HSE06. At each charge DFT relaxed starting structures about the site. Where a first round of those gave a form of the wanted sort, with an even number of electrons, a learned potential proposed more. The lowest form of that sort was taken, which needn't be the lowest in the cell. Where hops were searched, it then settled, step by step, into any lower minimum that it reaches with its charge kept, either over less than 0.2 eV or, if that minimum is no hop away, by a way no higher than its lowest hop. The film wasn't annealed about it. At −2 the added O is an oxide ion like the rest, and is taken to be the one that is left over when all O are matched to the perfect film's sites by the least movement. At 0 two O are bonded, as a peroxide. The first starts lay within about 3.5 Å of the chosen O, and were followed wherever they relaxed to. The charge −1, which has one hole within 4.2 Å of the added O, was searched from their forms. A single hole counts as trapped if two atoms have at least 0.45 of its spin in r²SCAN, by Hirshfeld's moments. r²SCAN tends to spread a hole, and to distort the film too little about it. It may find none where a hybrid would, and the hybrids' single points may bind one too weakly. That, or a missed form, would make the correlation energy U too low. So a hole was also relaxed in HSE06 directly, with the metals pushed back from one O near the defect, and the spin set there. It began from r²SCAN's lowest minimum, or from the form with no hole, and r²SCAN's starts may include its result. In \"HSE06, relaxed\", levels and comparisons between sites take the lower of the two forms, unless that hole went over 4.2 Å away. Where it's over 0.1 eV the lower, those comparisons leave out the other methods' values that involve this charge, as a film's means always do. They leave out those values in every method where HSE06's hole didn't stay at the defect, and r²SCAN's lies over 0.2 eV above one that spread or went elsewhere. A formation energy has the Fermi level at the same method's conduction edge, counts O from ½O₂ at rest, and has Kumagai and Oba's correction for a charge's images. A level (q/q′) is the Fermi level at which those charges' lowest forms tie. Unless they say otherwise, levels are counted from the same method's conduction edge in the perfect cell, with its atoms at rest, so a positive one is in the band. The valence edge is that cell's highest filled level, and a level under it means that the holes would rather be in the band. Two charges' forms may lie at different places, and what is calculated from both then includes the energy of that move. A site that has no such form, as one that traps nothing, has no value. At 30 sites of ten such defects in three compositions, r²SCAN's search was repeated with up to twice the starts and other random shakes. Of their 55 forms, 51 kept their energy within 0.05 eV. The other four differed by 0.3 to 0.5 eV (20 to 35% of r²SCAN's mean gap), two each way, so a search can miss a lower form. In cells four times as large, relaxed again in r²SCAN at the lower cutoff and with no new search, 55 formation energies moved by 0.13 eV, and 39 levels by 0.12 (root mean squares; both about 9% of that gap). Those of charged added O, of two holes and of two trapped electrons moved by up to 0.5. At the same structures, 16 r²SCAN levels differed in VASP by 0.04 eV, and 47 formation energies by 0.08 (root mean squares; 3 and 6% of that gap). From each method's conduction edge, 27 two-electron levels of added O, and of N, F or Cl in an O's place, lay on average 0.60 eV higher in r²SCAN than in the RPA with G₀W₀'s edge, and 0.42 higher in HSE06 (20 and 14% of G₀W₀'s gap). DD-PBE0's and HISS's differed from the RPA's by 2 and 4% of it (root mean squares). No energy or level of this defect in an amorphous film was compared with a measurement, so those and their trends with composition are unchecked. We found no sound measured energy of a peroxide of In, Ga or Zn. In crystals, the enthalpies of making Li₂O₂, SrO₂ and BaO₂ from their metals' oxides and O₂ were compared with measured ones, at 298 K and with r²SCAN's harmonic modes. HSE06's were too high by 0.29 eV for each added O (a root mean square; 49% of their size), which misses our bar of 0.2 eV, DD-PBE0's by 49%, HISS's by 41% and r²SCAN's by 27%. HSE06's changes between metals were off by 17% of the measured changes, within our bar of 50%. HSE06's gap of amorphous InGaZnO₄ is 21% under measured ones, and DD-PBE0's and HISS's are 8 to 9% over."], "members": [{"member": "cell 1, site 157", "note": "Its own metals are InGaZn.", "r²SCAN": -0.66, "HSE06": -0.8, "DD-PBE0": -1.56, "HISS": -1.77, "HSE06, relaxed": -0.88}, {"member": "cell 1, site 159", "note": "Its own metals are In2GaZn.", "r²SCAN": -0.5, "HSE06": -0.65, "DD-PBE0": -1.41, "HISS": -1.63, "HSE06, relaxed": -0.74}, {"member": "cell 2, site 109", "note": "Its own metals are In2Ga2.", "r²SCAN": -0.78, "HSE06": -0.82, "DD-PBE0": -1.57, "HISS": -1.63, "HSE06, relaxed": -0.89}, {"member": "cell 2, site 82", "note": "Its own metals are In2Ga.", "r²SCAN": -0.34, "HSE06": -0.44, "DD-PBE0": -1.2, "HISS": -1.4, "HSE06, relaxed": -0.51}, {"member": "cell 3, site 118", "note": "Its own metals are In2Ga. A form of it settled lower while its hops were searched.", "r²SCAN": -0.89, "HSE06": -1.08, "DD-PBE0": -1.83, "HISS": -2.06, "HSE06, relaxed": -1.16}, {"member": "cell 3, site 141", "note": "Its own metals are InGaZn. A form of it settled lower while its hops were searched.", "r²SCAN": -1.0, "HSE06": -1.04, "DD-PBE0": -1.78, "HISS": -1.95, "HSE06, relaxed": -1.12}, {"member": "cell 4, site 122", "note": "Its own metals are InGa2. A form of it settled lower while its hops were searched.", "r²SCAN": -1.24, "HSE06": -1.45, "DD-PBE0": -2.21, "HISS": -2.51, "HSE06, relaxed": -1.58}, {"member": "cell 4, site 167", "note": "Its own metals are InGaZn.", "r²SCAN": -0.11, "HSE06": -0.4, "DD-PBE0": -1.18, "HISS": -1.65, "HSE06, relaxed": -0.48}, {"member": "cell 5, site 109", "note": "Its own metals are InGa2.", "r²SCAN": -0.81, "HSE06": -0.93, "DD-PBE0": -1.69, "HISS": -1.92, "HSE06, relaxed": -1.01}, {"member": "cell 5, site 73", "note": "Its own metals are InGa2. A form of it settled lower while its hops were searched.", "r²SCAN": -0.81, "HSE06": -0.93, "DD-PBE0": -1.68, "HISS": -1.91, "HSE06, relaxed": -1.01}, {"member": "cell 6, site 108", "note": "Its own metals are In2Zn. A form of it settled lower while its hops were searched.", "r²SCAN": -0.87, "HSE06": -0.95, "DD-PBE0": -1.7, "HISS": -1.89, "HSE06, relaxed": -1.0}, {"member": "cell 6, site 150", "note": "Its own metals are In2Ga.", "r²SCAN": -0.82, "HSE06": -0.91, "DD-PBE0": -1.66, "HISS": -1.8, "HSE06, relaxed": -0.98}, {"member": "cell 7, site 76", "note": "Its own metals are In2Ga.", "r²SCAN": -0.41, "HSE06": -0.55, "DD-PBE0": -1.31, "HISS": -1.59, "HSE06, relaxed": -0.62}, {"member": "cell 7, site 80", "note": "Its own metals are In2Ga.", "r²SCAN": -0.41, "HSE06": -0.55, "DD-PBE0": -1.31, "HISS": -1.58, "HSE06, relaxed": -0.62}, {"member": "cell 8, site 107", "note": "Its own metals are InGaZn2.", "r²SCAN": -0.43, "HSE06": -0.52, "DD-PBE0": -1.27, "HISS": -1.4, "HSE06, relaxed": -0.6}, {"member": "cell 8, site 126", "note": "Its own metals are InGa2. Its defect led to a lower form of the cell.", "r²SCAN": -0.78, "HSE06": -0.86, "DD-PBE0": -1.62, "HISS": -1.82, "HSE06, relaxed": -0.95}], "agreement": {"margin": 0.05, "all methods": {"on_each_member's_sign": {"agree": 16, "disagree": 0}, "on_each_pair's_order": {"agree": 84, "disagree": 6, "too_close_to_tell": 30}}, "HSE06 against r²SCAN": {"on_each_member's_sign": {"agree": 16, "disagree": 0}, "on_each_pair's_order": {"agree": 100, "disagree": 0, "too_close_to_tell": 20}, "mean_difference": -0.126, "mean_absolute_difference_as_percent_of_the_mean_size": 18.6, "mean_absolute_difference_in_changes_between_members_as_percent_of_their_mean_size": 21.5}, "DD-PBE0 against r²SCAN": {"on_each_member's_sign": {"agree": 16, "disagree": 0}, "on_each_pair's_order": {"agree": 100, "disagree": 0, "too_close_to_tell": 20}, "mean_difference": -0.882, "mean_absolute_difference_as_percent_of_the_mean_size": 130.0, "mean_absolute_difference_in_changes_between_members_as_percent_of_their_mean_size": 23.6}, "HISS against r²SCAN": {"on_each_member's_sign": {"agree": 16, "disagree": 0}, "on_each_pair's_order": {"agree": 85, "disagree": 6, "too_close_to_tell": 29}, "mean_difference": -1.1, "mean_absolute_difference_as_percent_of_the_mean_size": 162.5, "mean_absolute_difference_in_changes_between_members_as_percent_of_their_mean_size": 50.9}, "HSE06, relaxed against r²SCAN": {"on_each_member's_sign": {"agree": 16, "disagree": 0}, "on_each_pair's_order": {"agree": 99, "disagree": 0, "too_close_to_tell": 21}, "mean_difference": -0.206, "mean_absolute_difference_as_percent_of_the_mean_size": 30.3, "mean_absolute_difference_in_changes_between_members_as_percent_of_their_mean_size": 24.4}}}]}